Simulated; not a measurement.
{"material": "Ca in Al at 550 K", "family": "solutes at the grain boundaries of a chip's metals", "design": {"metal": "Al", "solute": "Ca", "kelvin": 550}, "subject": "A solute's segregation to high-angle grain boundaries of a metal", "method": "The DFT code: r²SCAN with PAW at 420 eV and Gaussian smearing of 0.2 eV, extrapolated to none, with spin where the host is Ni, and a starting spin on solutes that may keep one. One solute lies in a cube of 108 atoms, or at one of three high-angle boundaries in a periodic bicrystal of 88 to 100. The learned potential PET-OMat (or PET-MAD, for O and F in Ni) picks up to four sites at each, and DFT relaxes them. The boundaries' widths, the harmonic vibrations and the thermal expansion come from such a potential. White and Coghlan's isotherm combines the sites. Each energy is corrected, from DFT's stress, for the strain that the cell would release if the grain could swell or the boundary widen. The boundary's stiffness is the potential's.", "check_against_measurements": {"summary": "Fourteen pairs, eleven in Cu or Ni and one each in Al, Pt and Nb, were compared with tracer diffusion, Auger spectra, microanalysis and boundary energies (among them Divinski and co-workers' on Ag, Bi, Ge and Ni in Cu), whose methods can differ by 0.3 eV, and by 0.9 for Fe in Cu. The change between two solutes, which was tested only in Cu and Ni, was 0.28 eV off, against 0.46 for predicting no change (in Cu alone, 0.27 against 0.34), with 17 of 18 large changes in the right direction, and our values were on average 0.2 eV too strong, and up to 0.5, or 0.7 for Co in Nb, a metal that isn't offered because one of our boundaries in it is unsound. The measured values were about 0.6 of ours, so the error grows with the strength, and none stronger than −1.1 eV was checked outside Fe. In Fe, which isn't offered, ten pairs did worse than predicting no change (0.55 against 0.35). Six more pairs, whose measurements are probably only bounds, came out 0.2 to 0.7 eV stronger than those, and nothing checks a solute in Ag, the deepest site or the added volume. The clean boundaries' energies, which the reports print, failed a check against hot metals (0.92 J/m² in Cu, against 0.63).", "properties": {"free energy of segregation to the boundaries": {"bar": "missed, with an error in a change of 0.28 eV on the fourteen pairs that we picked after seeing the measurements and before calculating, which is just at the bar and beats the 0.46 of predicting no change, and of 0.47 eV, with 12 of 18 large changes in the right direction, under the rules as first written, where predicting no change gives 0.39", "least_change_taken_as_resolved": "0.55 eV"}}, "failed": {"a clean boundary's energy": "an error in a change of 0.60 in the logarithm, against a bar of 0.30 and 0.50 for predicting no change"}}, "limits": "Three ordered boundaries stand for a polycrystal's. The sites fill independently, so solutes neither attract nor repel one another, beyond their own images 7 to 10 Å away. Whether the solute would dissolve or precipitate isn't tested. A site is set aside if the boundary rebuilds around it and stays so without the solute. In the small cell one grain can slide about 1 Å towards a solute. Such sites are kept, and their number is rough. A solute with no preference comes out near −0.05 eV, since the sites that are counted can make several monolayers. A solute with spin starts from one state in each cell, and no lower one is sought. In test cells of non-magnetic metals, of which only Cu's had a grain boundary, other starts lowered none by more than 0.13 eV, except Co in Au (0.7 eV).", "values": [{"property": "volume that one dissolved atom adds", "value": 17.385, "unit": "Å³"}, {"property": "free energy of segregation to the boundaries", "value": -1.154, "unit": "eV"}, {"property": "segregation energy at the deepest site that was calculated", "value": -1.441, "unit": "eV"}], "free_energy_of_segregation_eV_by_kelvin": {"400": -1.225, "500": -1.177, "600": -1.133, "700": -1.091, "800": -1.053, "900": -1.015}, "report": "Al is fcc here, with a = 3.993 Å and a bulk modulus of 92 GPa.\nIn the grain, Ca (in place of one Al, 12 neighbours at 2.93 Å and the next at 3.98) changes the volume by +17.38 Å³, or +109% of one Al atom's. The learned potential PET-OMat relaxed that cell, and r²SCAN relaxed it further.\nThe energy to move one Ca from the grain to each site, without vibrations, so that a negative one attracts it. The learned potential PET-OMat picked and first relaxed these sites, and r²SCAN in the DFT code relaxed them further wherever its forces asked for that. A site's number names a place in that clean boundary, and is the same for every solute in this metal. Its count can take in other sites that are nearly alike.\n  Σ5(210) tilt, clean 0.66 J/m² at 0 K:\n    -1.43 eV, counted as 5.6 sites/nm² (in place of one Al, 0.1 Å from site 2, 12 neighbours at 3.04–3.10 Å and the next at 3.95)\n    -1.22 eV, counted as 5.6 sites/nm² (in place of one Al, 0.7 Å from site 3, 15 neighbours at 2.93–3.54 Å and the next at 4.04)\n    -1.21 eV, counted as 5.6 sites/nm² (in place of one Al, 0.8 Å from site 3, 15 neighbours at 2.94–3.55 Å and the next at 4.04)\n    Sites set aside, since the metal stayed rebuilt in the potential once the solute was gone: 1.\n  Σ9(221) tilt, clean 0.61 J/m² at 0 K:\n    -1.44 eV, counted as 8.4 sites/nm² (in place of one Al, 0.4 Å from site 5, with like sites only 2.82 Å apart, 14 neighbours at 2.99–3.31 Å and the next at 4.27)\n    -1.17 eV, counted as 4.2 sites/nm² (in place of one Al, with the grains slid, 15 neighbours at 2.97–3.55 Å and the next at 4.34)\n    -1.05 eV, counted as 4.2 sites/nm² (in place of one Al, 0.8 Å from site 3, with like sites only 2.82 Å apart, 15 neighbours at 2.96–3.54 Å and the next at 4.35)\n    Sites set aside, since the metal stayed rebuilt in the potential once the solute was gone: 1.\n  Σ5(100) twist, clean 0.49 J/m² at 0 K:\n    -0.88 eV, counted as 5.0 sites/nm² (in place of one Al, with the grains slid, 12 neighbours at 3.01–3.04 Å and the next at 3.89)\n    -0.20 eV, counted as 0.6 sites/nm² (interstitial, with the grains slid, 12 neighbours at 3.01–3.06 Å and the next at 3.81)\n    -0.08 eV, counted as 2.5 sites/nm² (in place of one Al, 0.0 Å from site 5, 12 neighbours at 2.92–2.93 Å and the next at 3.93)\nTo the three boundaries together, at 550 K and a quarter of a monolayer, the free energy of segregation is -1.15 eV. It would be -1.33 without the vibrations and thermal expansion, which are the learned potential's, on the structures that it relaxed.\nThe isotherm gives every solute a lone atom's energy, even on neighbouring sites. If only every second one could fill where like sites are marked as close, and no site but those listed, the free energy would be -1.08 eV.", "cells": [{"cell": "clean grain", "dft_version": "0.2.0", "k_mesh": [8, 8, 8], "energy_eV": -58364.29508489518, "stress_GPa": [[-0.036, 0.0, -0.0], [0.0, -0.036, 0.0], [-0.0, 0.0, -0.036]], "total_site_moment_bohr_magnetons": 0.0, "start_made_by": "the ideal lattice", "start_angstrom": {"symbols": ["Al", "Al", "Al", "Al", "Al", "Al", "Al", "Al", "Al", "Al", "Al", "Al", "Al", "Al", "Al", "Al", "Al", "Al", "Al", "Al", "Al", "Al", "Al", "Al", "Al", "Al", "Al", "Al", "Al", "Al", "Al", "Al", "Al", "Al", "Al", "Al", "Al", "Al", "Al", "Al", "Al", "Al", "Al", "Al", "Al", "Al", "Al", "Al", "Al", "Al", "Al", "Al", "Al", "Al", "Al", "Al", "Al", "Al", "Al", "Al", "Al", "Al", "Al", "Al", "Al", "Al", "Al", "Al", "Al", "Al", "Al", "Al", "Al", "Al", "Al", "Al", "Al", "Al", "Al", "Al", "Al", "Al", "Al", "Al", "Al", "Al", "Al", "Al", "Al", "Al", "Al", "Al", "Al", "Al", "Al", "Al", "Al", "Al", "Al", "Al", "Al", "Al", "Al", "Al", "Al", "Al", "Al", "Al"], "cell": [[11.9796, 0.0, 0.0], [0.0, 11.9796, 0.0], [0.0, 0.0, 11.9796]], "positions": [[0.0, 0.0, 0.0], [0.0, 1.9966, 1.9966], [1.9966, 0.0, 1.9966], [1.9966, 1.9966, 0.0], [0.0, 0.0, 3.9932], [0.0, 1.9966, 5.9898], [1.9966, 0.0, 5.9898], [1.9966, 1.9966, 3.9932], [0.0, 0.0, 7.9864], [0.0, 1.9966, 9.983], [1.9966, 0.0, 9.983], [1.9966, 1.9966, 7.9864], [0.0, 3.9932, 0.0], [0.0, 5.9898, 1.9966], [1.9966, 3.9932, 1.9966], [1.9966, 5.9898, 0.0], [0.0, 3.9932, 3.9932], [0.0, 5.9898, 5.9898], [1.9966, 3.9932, 5.9898], [1.9966, 5.9898, 3.9932], [0.0, 3.9932, 7.9864], [0.0, 5.9898, 9.983], [1.9966, 3.9932, 9.983], [1.9966, 5.9898, 7.9864], [0.0, 7.9864, 0.0], [0.0, 9.983, 1.9966], [1.9966, 7.9864, 1.9966], [1.9966, 9.983, 0.0], [0.0, 7.9864, 3.9932], [0.0, 9.983, 5.9898], [1.9966, 7.9864, 5.9898], [1.9966, 9.983, 3.9932], [0.0, 7.9864, 7.9864], [0.0, 9.983, 9.983], [1.9966, 7.9864, 9.983], [1.9966, 9.983, 7.9864], [3.9932, 0.0, 0.0], [3.9932, 1.9966, 1.9966], [5.9898, 0.0, 1.9966], [5.9898, 1.9966, 0.0], [3.9932, 0.0, 3.9932], [3.9932, 1.9966, 5.9898], [5.9898, 0.0, 5.9898], [5.9898, 1.9966, 3.9932], [3.9932, 0.0, 7.9864], [3.9932, 1.9966, 9.983], [5.9898, 0.0, 9.983], [5.9898, 1.9966, 7.9864], [3.9932, 3.9932, 0.0], [3.9932, 5.9898, 1.9966], [5.9898, 3.9932, 1.9966], [5.9898, 5.9898, 0.0], [3.9932, 3.9932, 3.9932], [3.9932, 5.9898, 5.9898], [5.9898, 3.9932, 5.9898], [5.9898, 5.9898, 3.9932], [3.9932, 3.9932, 7.9864], [3.9932, 5.9898, 9.983], [5.9898, 3.9932, 9.983], [5.9898, 5.9898, 7.9864], [3.9932, 7.9864, 0.0], [3.9932, 9.983, 1.9966], [5.9898, 7.9864, 1.9966], [5.9898, 9.983, 0.0], [3.9932, 7.9864, 3.9932], [3.9932, 9.983, 5.9898], [5.9898, 7.9864, 5.9898], [5.9898, 9.983, 3.9932], [3.9932, 7.9864, 7.9864], [3.9932, 9.983, 9.983], [5.9898, 7.9864, 9.983], [5.9898, 9.983, 7.9864], [7.9864, 0.0, 0.0], [7.9864, 1.9966, 1.9966], [9.983, 0.0, 1.9966], [9.983, 1.9966, 0.0], [7.9864, 0.0, 3.9932], [7.9864, 1.9966, 5.9898], [9.983, 0.0, 5.9898], [9.983, 1.9966, 3.9932], [7.9864, 0.0, 7.9864], [7.9864, 1.9966, 9.983], [9.983, 0.0, 9.983], [9.983, 1.9966, 7.9864], [7.9864, 3.9932, 0.0], [7.9864, 5.9898, 1.9966], [9.983, 3.9932, 1.9966], [9.983, 5.9898, 0.0], [7.9864, 3.9932, 3.9932], [7.9864, 5.9898, 5.9898], [9.983, 3.9932, 5.9898], [9.983, 5.9898, 3.9932], [7.9864, 3.9932, 7.9864], [7.9864, 5.9898, 9.983], [9.983, 3.9932, 9.983], [9.983, 5.9898, 7.9864], [7.9864, 7.9864, 0.0], [7.9864, 9.983, 1.9966], [9.983, 7.9864, 1.9966], [9.983, 9.983, 0.0], [7.9864, 7.9864, 3.9932], [7.9864, 9.983, 5.9898], [9.983, 7.9864, 5.9898], [9.983, 9.983, 3.9932], [7.9864, 7.9864, 7.9864], [7.9864, 9.983, 9.983], [9.983, 7.9864, 9.983], [9.983, 9.983, 7.9864]]}, "relaxed_by_dft_angstrom": {"symbols": ["Al", "Al", "Al", "Al", "Al", "Al", "Al", "Al", "Al", "Al", "Al", "Al", "Al", "Al", "Al", "Al", "Al", "Al", "Al", "Al", "Al", "Al", "Al", "Al", "Al", "Al", "Al", "Al", "Al", "Al", "Al", "Al", "Al", "Al", "Al", "Al", "Al", "Al", "Al", "Al", "Al", "Al", "Al", "Al", "Al", "Al", "Al", "Al", "Al", "Al", "Al", "Al", "Al", "Al", "Al", "Al", "Al", "Al", "Al", "Al", "Al", "Al", "Al", "Al", "Al", "Al", "Al", "Al", "Al", "Al", "Al", "Al", "Al", "Al", "Al", "Al", "Al", "Al", "Al", "Al", "Al", "Al", "Al", "Al", "Al", "Al", "Al", "Al", "Al", "Al", "Al", "Al", "Al", "Al", "Al", "Al", "Al", "Al", "Al", "Al", "Al", "Al", "Al", "Al", "Al", "Al", "Al", "Al"], "cell": [[11.9796, 0.0, 0.0], [0.0, 11.9796, 0.0], [0.0, 0.0, 11.9796]], "positions": [[0.0, 0.0, -0.0], [0.0, 1.9966, 1.9966], [1.9966, 0.0, 1.9966], [1.9966, 1.9966, -0.0], [0.0, 0.0, 3.9932], [0.0, 1.9966, 5.9898], [1.9966, 0.0, 5.9898], [1.9966, 1.9966, 3.9932], [0.0, 0.0, 7.9864], [0.0, 1.9966, 9.983], [1.9966, 0.0, 9.983], [1.9966, 1.9966, 7.9864], [0.0, 3.9932, -0.0], [0.0, 5.9898, 1.9966], [1.9966, 3.9932, 1.9966], [1.9966, 5.9898, -0.0], [0.0, 3.9932, 3.9932], [0.0, 5.9898, 5.9898], [1.9966, 3.9932, 5.9898], [1.9966, 5.9898, 3.9932], [0.0, 3.9932, 7.9864], [0.0, 5.9898, 9.983], [1.9966, 3.9932, 9.983], [1.9966, 5.9898, 7.9864], [0.0, 7.9864, -0.0], [0.0, 9.983, 1.9966], [1.9966, 7.9864, 1.9966], [1.9966, 9.983, -0.0], [0.0, 7.9864, 3.9932], [0.0, 9.983, 5.9898], [1.9966, 7.9864, 5.9898], [1.9966, 9.983, 3.9932], [0.0, 7.9864, 7.9864], [0.0, 9.983, 9.983], [1.9966, 7.9864, 9.983], [1.9966, 9.983, 7.9864], [3.9932, 0.0, -0.0], [3.9932, 1.9966, 1.9966], [5.9898, 0.0, 1.9966], [5.9898, 1.9966, -0.0], [3.9932, 0.0, 3.9932], [3.9932, 1.9966, 5.9898], [5.9898, 0.0, 5.9898], [5.9898, 1.9966, 3.9932], [3.9932, 0.0, 7.9864], [3.9932, 1.9966, 9.983], [5.9898, 0.0, 9.983], [5.9898, 1.9966, 7.9864], [3.9932, 3.9932, -0.0], [3.9932, 5.9898, 1.9966], [5.9898, 3.9932, 1.9966], [5.9898, 5.9898, -0.0], [3.9932, 3.9932, 3.9932], [3.9932, 5.9898, 5.9898], [5.9898, 3.9932, 5.9898], [5.9898, 5.9898, 3.9932], [3.9932, 3.9932, 7.9864], [3.9932, 5.9898, 9.983], [5.9898, 3.9932, 9.983], [5.9898, 5.9898, 7.9864], [3.9932, 7.9864, -0.0], [3.9932, 9.983, 1.9966], [5.9898, 7.9864, 1.9966], [5.9898, 9.983, -0.0], [3.9932, 7.9864, 3.9932], [3.9932, 9.983, 5.9898], [5.9898, 7.9864, 5.9898], [5.9898, 9.983, 3.9932], [3.9932, 7.9864, 7.9864], [3.9932, 9.983, 9.983], [5.9898, 7.9864, 9.983], [5.9898, 9.983, 7.9864], [7.9864, 0.0, -0.0], [7.9864, 1.9966, 1.9966], [9.983, 0.0, 1.9966], [9.983, 1.9966, -0.0], [7.9864, 0.0, 3.9932], [7.9864, 1.9966, 5.9898], [9.983, 0.0, 5.9898], [9.983, 1.9966, 3.9932], [7.9864, 0.0, 7.9864], [7.9864, 1.9966, 9.983], [9.983, 0.0, 9.983], [9.983, 1.9966, 7.9864], [7.9864, 3.9932, -0.0], [7.9864, 5.9898, 1.9966], [9.983, 3.9932, 1.9966], [9.983, 5.9898, -0.0], [7.9864, 3.9932, 3.9932], [7.9864, 5.9898, 5.9898], [9.983, 3.9932, 5.9898], [9.983, 5.9898, 3.9932], [7.9864, 3.9932, 7.9864], [7.9864, 5.9898, 9.983], [9.983, 3.9932, 9.983], [9.983, 5.9898, 7.9864], [7.9864, 7.9864, -0.0], [7.9864, 9.983, 1.9966], [9.983, 7.9864, 1.9966], [9.983, 9.983, -0.0], [7.9864, 7.9864, 3.9932], [7.9864, 9.983, 5.9898], [9.983, 7.9864, 5.9898], [9.983, 9.983, 3.9932], [7.9864, 7.9864, 7.9864], [7.9864, 9.983, 9.983], [9.983, 7.9864, 9.983], [9.983, 9.983, 7.9864]]}}, {"cell": "grain with one Ca", "site": "in place of one Al, 12 neighbours at 2.93 Å and the next at 3.98", "energy_from_the_grain_eV": 0.0, "k_mesh": [8, 8, 8], "energy_eV": -59644.9228983332, "stress_GPa": [[-0.9643, -0.0, 0.0], [-0.0, -0.9643, 0.0], [0.0, 0.0, -0.9643]], "total_site_moment_bohr_magnetons": 0.0, "start_made_by": "relaxation in the learned potential PET-OMat", "start_angstrom": {"symbols": ["Ca", "Al", "Al", "Al", "Al", "Al", "Al", "Al", "Al", "Al", "Al", "Al", "Al", "Al", "Al", "Al", "Al", "Al", "Al", "Al", "Al", "Al", "Al", "Al", "Al", "Al", "Al", "Al", "Al", "Al", "Al", "Al", "Al", "Al", "Al", "Al", "Al", "Al", "Al", "Al", "Al", "Al", "Al", "Al", "Al", "Al", "Al", "Al", "Al", "Al", "Al", "Al", "Al", "Al", "Al", "Al", "Al", "Al", "Al", "Al", "Al", "Al", "Al", "Al", "Al", "Al", "Al", "Al", "Al", "Al", "Al", "Al", "Al", "Al", "Al", "Al", "Al", "Al", "Al", "Al", "Al", "Al", "Al", "Al", "Al", "Al", "Al", "Al", "Al", "Al", "Al", "Al", "Al", "Al", "Al", "Al", "Al", "Al", "Al", "Al", "Al", "Al", "Al", "Al", "Al", "Al", "Al", "Al"], "cell": [[11.9796, 0.0, 0.0], [0.0, 11.9796, 0.0], [0.0, 0.0, 11.9796]], "positions": [[0.001141, 0.002503, 0.005775], [0.001141, 2.082865, 2.086137], [2.081503, 0.002503, 2.086137], [2.081503, 2.082865, 0.005775], [0.001141, 0.002503, 3.993209], [0.001141, 1.996691, 5.995575], [1.99533, 0.002503, 5.995575], [2.015944, 2.017306, 4.026702], [0.001141, 0.002503, 7.997941], [0.001141, 2.082865, 9.905013], [2.081503, 0.002503, 9.905013], [2.015944, 2.017306, 7.964448], [0.001141, 3.989937, 0.005775], [0.001141, 5.992303, 1.999963], [2.015944, 4.02343, 2.020578], [1.99533, 5.992303, 0.005775], [0.001141, 4.014964, 4.018236], [0.001141, 5.992303, 5.995575], [1.997526, 4.000856, 5.995575], [1.997526, 5.992303, 4.004128], [0.001141, 4.014964, 7.972914], [0.001141, 5.992303, 9.991187], [2.015944, 4.02343, 9.970573], [1.997526, 5.992303, 7.987022], [0.001141, 7.994669, 0.005775], [0.001141, 9.901741, 2.086137], [2.015944, 7.961176, 2.020578], [2.081503, 9.901741, 0.005775], [0.001141, 7.969642, 4.018236], [0.001141, 9.987915, 5.995575], [1.997526, 7.98375, 5.995575], [2.015944, 9.967301, 4.026702], [0.001141, 7.969642, 7.972914], [0.001141, 9.901741, 9.905013], [2.015944, 7.961176, 9.970573], [2.015944, 9.967301, 7.964448], [3.988576, 0.002503, 0.005775], [4.022068, 2.017306, 2.020578], [5.990941, 0.002503, 1.999963], [5.990941, 1.996691, 0.005775], [4.013602, 0.002503, 4.018236], [3.999494, 1.998888, 5.995575], [5.990941, 0.002503, 5.995575], [5.990941, 1.998888, 4.004128], [4.013602, 0.002503, 7.972914], [4.022068, 2.017306, 9.970573], [5.990941, 0.002503, 9.991187], [5.990941, 1.998888, 7.987022], [4.013602, 4.014964, 0.005775], [3.999494, 5.992303, 2.00216], [5.990941, 4.000856, 2.00216], [5.990941, 5.992303, 0.005775], [4.001801, 4.003162, 4.006434], [3.992698, 5.992303, 5.995575], [5.990941, 3.994059, 5.995575], [5.990941, 5.992303, 3.997331], [4.001801, 4.003162, 7.984716], [3.999494, 5.992303, 9.98899], [5.990941, 4.000856, 9.98899], [5.990941, 5.992303, 7.993819], [4.013602, 7.969642, 0.005775], [4.022068, 9.967301, 2.020578], [5.990941, 7.98375, 2.00216], [5.990941, 9.987915, 0.005775], [4.001801, 7.981444, 4.006434], [3.999494, 9.985718, 5.995575], [5.990941, 7.990547, 5.995575], [5.990941, 9.985718, 4.004128], [4.001801, 7.981444, 7.984716], [4.022068, 9.967301, 9.970573], [5.990941, 7.98375, 9.98899], [5.990941, 9.985718, 7.987022], [7.993307, 0.002503, 0.005775], [7.959815, 2.017306, 2.020578], [9.90038, 0.002503, 2.086137], [9.90038, 2.082865, 0.005775], [7.968281, 0.002503, 4.018236], [7.982389, 1.998888, 5.995575], [9.986553, 0.002503, 5.995575], [9.965939, 2.017306, 4.026702], [7.968281, 0.002503, 7.972914], [7.959815, 2.017306, 9.970573], [9.90038, 0.002503, 9.905013], [9.965939, 2.017306, 7.964448], [7.968281, 4.014964, 0.005775], [7.982389, 5.992303, 2.00216], [9.965939, 4.02343, 2.020578], [9.986553, 5.992303, 0.005775], [7.980082, 4.003162, 4.006434], [7.989185, 5.992303, 5.995575], [9.984356, 4.000856, 5.995575], [9.984356, 5.992303, 4.004128], [7.980082, 4.003162, 7.984716], [7.982389, 5.992303, 9.98899], [9.965939, 4.02343, 9.970573], [9.984356, 5.992303, 7.987022], [7.968281, 7.969642, 0.005775], [7.959815, 9.967301, 2.020578], [9.965939, 7.961176, 2.020578], [9.90038, 9.901741, 0.005775], [7.980082, 7.981444, 4.006434], [7.982389, 9.985718, 5.995575], [9.984356, 7.98375, 5.995575], [9.965939, 9.967301, 4.026702], [7.980082, 7.981444, 7.984716], [7.959815, 9.967301, 9.970573], [9.965939, 7.961176, 9.970573], [9.965939, 9.967301, 7.964448]]}, "relaxed_by_dft_angstrom": {"symbols": ["Ca", "Al", "Al", "Al", "Al", "Al", "Al", "Al", "Al", "Al", "Al", "Al", "Al", "Al", "Al", "Al", "Al", "Al", "Al", "Al", "Al", "Al", "Al", "Al", "Al", "Al", "Al", "Al", "Al", "Al", "Al", "Al", "Al", "Al", "Al", "Al", "Al", "Al", "Al", "Al", "Al", "Al", "Al", "Al", "Al", "Al", "Al", "Al", "Al", "Al", "Al", "Al", "Al", "Al", "Al", "Al", "Al", "Al", "Al", "Al", "Al", "Al", "Al", "Al", "Al", "Al", "Al", "Al", "Al", "Al", "Al", "Al", "Al", "Al", "Al", "Al", "Al", "Al", "Al", "Al", "Al", "Al", "Al", "Al", "Al", "Al", "Al", "Al", "Al", "Al", "Al", "Al", "Al", "Al", "Al", "Al", "Al", "Al", "Al", "Al", "Al", "Al", "Al", "Al", "Al", "Al", "Al", "Al"], "cell": [[11.9796, 0.0, 0.0], [0.0, 11.9796, 0.0], [0.0, 0.0, 11.9796]], "positions": [[0.001141, 0.002503, 0.005775], [0.001141, 2.073133, 2.076405], [2.071771, 0.002503, 2.076405], [2.071771, 2.073133, 0.005775], [0.001141, 0.002503, 3.982892], [0.001141, 1.995792, 5.995575], [1.994431, 0.002503, 5.995575], [2.012014, 2.013375, 4.022797], [0.001141, 0.002503, 8.008258], [0.001141, 2.073133, 9.914745], [2.071771, 0.002503, 9.914745], [2.012014, 2.013375, 7.968353], [0.001141, 3.97962, 0.005775], [0.001141, 5.992303, 1.999064], [2.012014, 4.019525, 2.016647], [1.994431, 5.992303, 0.005775], [0.001141, 4.013292, 4.016564], [0.001141, 5.992303, 5.995575], [1.998679, 4.001432, 5.995575], [1.998679, 5.992303, 4.004704], [0.001141, 4.013292, 7.974587], [0.001141, 5.992303, 9.992086], [2.012014, 4.019525, 9.974503], [1.998679, 5.992303, 7.986446], [0.001141, 8.004986, 0.005775], [0.001141, 9.911473, 2.076405], [2.012014, 7.965081, 2.016647], [2.071771, 9.911473, 0.005775], [0.001141, 7.971315, 4.016564], [0.001141, 9.988814, 5.995575], [1.998679, 7.983174, 5.995575], [2.012014, 9.971231, 4.022797], [0.001141, 7.971315, 7.974587], [0.001141, 9.911473, 9.914745], [2.012014, 7.965081, 9.974503], [2.012014, 9.971231, 7.968353], [3.978259, 0.002503, 0.005775], [4.018163, 2.013375, 2.016647], [5.990941, 0.002503, 1.999064], [5.990941, 1.995792, 0.005775], [4.01193, 0.002503, 4.016564], [4.000071, 2.000041, 5.995575], [5.990941, 0.002503, 5.995575], [5.990941, 2.000041, 4.004704], [4.01193, 0.002503, 7.974587], [4.018163, 2.013375, 9.974503], [5.990941, 0.002503, 9.992086], [5.990941, 2.000041, 7.986446], [4.01193, 4.013292, 0.005775], [4.000071, 5.992303, 2.003313], [5.990941, 4.001432, 2.003313], [5.990941, 5.992303, 0.005775], [4.001158, 4.00252, 4.005792], [3.992744, 5.992303, 5.995575], [5.990941, 3.994106, 5.995575], [5.990941, 5.992303, 3.997378], [4.001158, 4.00252, 7.985358], [4.000071, 5.992303, 9.987837], [5.990941, 4.001432, 9.987837], [5.990941, 5.992303, 7.993772], [4.01193, 7.971315, 0.005775], [4.018163, 9.971231, 2.016647], [5.990941, 7.983174, 2.003313], [5.990941, 9.988814, 0.005775], [4.001158, 7.982086, 4.005792], [4.000071, 9.984565, 5.995575], [5.990941, 7.9905, 5.995575], [5.990941, 9.984565, 4.004704], [4.001158, 7.982086, 7.985358], [4.018163, 9.971231, 9.974503], [5.990941, 7.983174, 9.987837], [5.990941, 9.984565, 7.986446], [8.003624, 0.002503, 0.005775], [7.96372, 2.013375, 2.016647], [9.910111, 0.002503, 2.076405], [9.910111, 2.073133, 0.005775], [7.969953, 0.002503, 4.016564], [7.981812, 2.000041, 5.995575], [9.987452, 0.002503, 5.995575], [9.969869, 2.013375, 4.022797], [7.969953, 0.002503, 7.974587], [7.96372, 2.013375, 9.974503], [9.910111, 0.002503, 9.914745], [9.969869, 2.013375, 7.968353], [7.969953, 4.013292, 0.005775], [7.981812, 5.992303, 2.003313], [9.969869, 4.019525, 2.016647], [9.987452, 5.992303, 0.005775], [7.980725, 4.00252, 4.005792], [7.989138, 5.992303, 5.995575], [9.983203, 4.001432, 5.995575], [9.983203, 5.992303, 4.004704], [7.980725, 4.00252, 7.985358], [7.981812, 5.992303, 9.987837], [9.969869, 4.019525, 9.974503], [9.983203, 5.992303, 7.986446], [7.969953, 7.971315, 0.005775], [7.96372, 9.971231, 2.016647], [9.969869, 7.965081, 2.016647], [9.910111, 9.911473, 0.005775], [7.980725, 7.982086, 4.005792], [7.981812, 9.984565, 5.995575], [9.983203, 7.983174, 5.995575], [9.969869, 9.971231, 4.022797], [7.980725, 7.982086, 7.985358], [7.96372, 9.971231, 9.974503], [9.969869, 7.965081, 9.974503], [9.969869, 9.971231, 7.968353]]}}, {"cell": "clean Σ5(210) tilt boundary", "dft_version": "0.2.0", "k_mesh": [6, 6, 3], "energy_eV": -47550.19484533505, "stress_GPa": [[1.1474, -0.0081, -0.0305], [-0.0081, 1.0438, -0.0202], [-0.0305, -0.0202, -0.1638]], "total_site_moment_bohr_magnetons": 0.0, "start_made_by": "relaxation in the learned potential PET-OMat", "start_angstrom": {"symbols": ["Al", "Al", "Al", "Al", "Al", "Al", "Al", "Al", "Al", "Al", "Al", "Al", "Al", "Al", "Al", "Al", "Al", "Al", "Al", "Al", "Al", "Al", "Al", "Al", "Al", "Al", "Al", "Al", "Al", "Al", "Al", "Al", "Al", "Al", "Al", "Al", "Al", "Al", "Al", "Al", "Al", "Al", "Al", "Al", "Al", "Al", "Al", "Al", "Al", "Al", "Al", "Al", "Al", "Al", "Al", "Al", "Al", "Al", "Al", "Al", "Al", "Al", "Al", "Al", "Al", "Al", "Al", "Al", "Al", "Al", "Al", "Al", "Al", "Al", "Al", "Al", "Al", "Al", "Al", "Al", "Al", "Al", "Al", "Al", "Al", "Al", "Al", "Al"], "cell": [[7.9864, 0.0, 0.0], [0.0, 8.929067, 0.0], [1.963323, -0.967316, 20.647925]], "positions": [[3.969121, 7.983656, 16.327994], [3.970422, 5.319845, 17.03033], [1.972177, 7.093885, 17.963649], [1.97211, 4.444408, 18.904418], [3.968736, 6.201106, 19.753597], [9.958331, -0.945847, 20.659217], [2.005004, 1.803582, 0.916911], [4.00163, 3.560279, 1.76609], [4.001562, 0.910802, 2.706859], [2.003317, 2.684842, 3.640178], [2.004619, 0.021032, 4.342514], [1.979569, 6.159783, 15.052795], [3.98274, 8.010216, 13.777139], [1.985715, 0.882248, 13.066823], [1.986866, 7.1207, 12.142896], [3.984285, 0.014464, 11.191094], [7.97837, 6.23461, 10.335254], [1.989455, 7.990224, 9.479414], [3.986874, 0.883988, 8.527612], [3.988024, 7.122439, 7.603685], [1.990999, -0.005528, 6.893369], [3.99417, 1.844905, 5.617713], [5.965721, 3.519122, 16.327994], [5.967022, 0.855312, 17.03033], [3.968777, 2.629352, 17.963649], [3.96871, -0.020125, 18.904418], [5.965336, 1.736572, 19.753597], [3.968531, 3.518686, 20.659217], [4.001604, 6.268115, 0.916911], [5.99823, 8.024813, 1.76609], [5.998162, 5.375336, 2.706859], [3.999917, 7.149376, 3.640178], [4.001219, 4.485565, 4.342514], [3.976169, 1.695249, 15.052795], [5.97934, 3.545683, 13.777139], [3.982315, 5.346782, 13.066823], [3.983466, 2.656167, 12.142896], [5.980885, 4.478997, 11.191094], [1.98857, 1.770077, 10.335254], [3.986055, 3.52569, 9.479414], [5.983474, 5.348521, 8.527612], [5.984624, 2.657906, 7.603685], [3.987599, 4.459005, 6.893369], [5.99077, 6.309438, 5.617713], [7.962321, 7.983656, 16.327994], [7.963622, 5.319845, 17.03033], [5.965377, 7.093885, 17.963649], [5.96531, 4.444408, 18.904418], [7.961936, 6.201106, 19.753597], [5.965131, -0.945847, 20.659217], [5.998204, 1.803582, 0.916911], [7.99483, 3.560279, 1.76609], [7.994762, 0.910802, 2.706859], [5.996517, 2.684842, 3.640178], [5.997819, 0.021032, 4.342514], [5.972769, 6.159783, 15.052795], [7.97594, 8.010216, 13.777139], [5.978915, 0.882248, 13.066823], [5.980066, 7.1207, 12.142896], [7.977485, 0.014464, 11.191094], [3.98517, 6.23461, 10.335254], [5.982655, 7.990224, 9.479414], [7.980074, 0.883988, 8.527612], [7.981224, 7.122439, 7.603685], [5.984199, -0.005528, 6.893369], [7.98737, 1.844905, 5.617713], [1.972521, 3.519122, 16.327994], [1.973822, 0.855312, 17.03033], [7.961977, 2.629352, 17.963649], [7.96191, -0.020125, 18.904418], [1.972136, 1.736572, 19.753597], [7.961731, 3.518686, 20.659217], [7.994804, 6.268115, 0.916911], [2.00503, 8.024813, 1.76609], [2.004962, 5.375336, 2.706859], [7.993117, 7.149376, 3.640178], [7.994419, 4.485565, 4.342514], [7.969369, 1.695249, 15.052795], [1.98614, 3.545683, 13.777139], [7.975515, 5.346782, 13.066823], [7.976666, 2.656167, 12.142896], [1.987685, 4.478997, 11.191094], [5.98177, 1.770077, 10.335254], [7.979255, 3.52569, 9.479414], [1.990274, 5.348521, 8.527612], [1.991424, 2.657906, 7.603685], [7.980799, 4.459005, 6.893369], [1.99757, 6.309438, 5.617713]]}, "relaxed_by_dft_angstrom": {"symbols": ["Al", "Al", "Al", "Al", "Al", "Al", "Al", "Al", "Al", "Al", "Al", "Al", "Al", "Al", "Al", "Al", "Al", "Al", "Al", "Al", "Al", "Al", "Al", "Al", "Al", "Al", "Al", "Al", "Al", "Al", "Al", "Al", "Al", "Al", "Al", "Al", "Al", "Al", "Al", "Al", "Al", "Al", "Al", "Al", "Al", "Al", "Al", "Al", "Al", "Al", "Al", "Al", "Al", "Al", "Al", "Al", "Al", "Al", "Al", "Al", "Al", "Al", "Al", "Al", "Al", "Al", "Al", "Al", "Al", "Al", "Al", "Al", "Al", "Al", "Al", "Al", "Al", "Al", "Al", "Al", "Al", "Al", "Al", "Al", "Al", "Al", "Al", "Al"], "cell": [[7.9864, 0.0, 0.0], [0.0, 8.929067, 0.0], [1.963323, -0.967316, 20.647925]], "positions": [[3.97259, 7.97898, 16.325213], [3.972203, 5.308927, 17.015453], [1.974022, 7.07277, 17.953382], [1.972997, 4.421212, 18.898987], [3.969067, 6.188509, 19.753048], [9.958331, -0.945848, 20.659217], [2.004673, 1.816178, 0.91746], [4.000743, 3.583476, 1.771521], [3.999718, 0.931918, 2.717126], [2.001537, 2.695761, 3.655055], [2.00115, 0.025707, 4.345295], [1.978063, 6.17674, 15.056726], [3.980667, 8.007582, 13.782592], [1.9841, 0.87279, 13.089037], [1.985766, 7.104908, 12.143829], [3.983712, 0.001213, 11.19996], [7.97837, 6.234611, 10.335254], [1.990027, 8.003474, 9.470548], [3.987973, 0.89978, 8.526679], [3.98964, 7.131898, 7.581471], [1.993072, -0.002894, 6.887916], [3.995676, 1.827947, 5.613782], [5.96919, 3.514447, 16.325213], [5.968803, 0.844393, 17.015453], [3.970622, 2.608236, 17.953382], [3.969597, -0.043322, 18.898987], [5.965667, 1.723976, 19.753048], [3.968531, 3.518686, 20.659217], [4.001273, 6.280712, 0.91746], [5.997343, 8.04801, 1.771521], [5.996318, 5.396451, 2.717126], [3.998137, 7.160294, 3.655055], [3.99775, 4.490241, 4.345295], [3.974663, 1.712207, 15.056726], [5.977267, 3.543048, 13.782592], [3.9807, 5.337323, 13.089037], [3.982366, 2.640374, 12.143829], [5.980312, 4.465747, 11.19996], [1.98857, 1.770077, 10.335254], [3.986627, 3.538941, 9.470548], [5.984573, 5.364313, 8.526679], [5.98624, 2.667364, 7.581471], [3.989672, 4.461639, 6.887916], [5.992276, 6.292481, 5.613782], [7.96579, 7.97898, 16.325213], [7.965403, 5.308927, 17.015453], [5.967222, 7.07277, 17.953382], [5.966197, 4.421212, 18.898987], [7.962267, 6.188509, 19.753048], [5.965131, -0.945848, 20.659217], [5.997873, 1.816178, 0.91746], [7.993943, 3.583476, 1.771521], [7.992918, 0.931918, 2.717126], [5.994737, 2.695761, 3.655055], [5.99435, 0.025707, 4.345295], [5.971263, 6.17674, 15.056726], [7.973867, 8.007582, 13.782592], [5.9773, 0.87279, 13.089037], [5.978966, 7.104908, 12.143829], [7.976912, 0.001213, 11.19996], [3.98517, 6.234611, 10.335254], [5.983227, 8.003474, 9.470548], [7.981173, 0.89978, 8.526679], [7.98284, 7.131898, 7.581471], [5.986272, -0.002894, 6.887916], [7.988876, 1.827947, 5.613782], [1.97599, 3.514447, 16.325213], [1.975603, 0.844393, 17.015453], [7.963822, 2.608236, 17.953382], [7.962797, -0.043322, 18.898987], [1.972467, 1.723976, 19.753048], [7.961731, 3.518686, 20.659217], [7.994473, 6.280712, 0.91746], [2.004143, 8.04801, 1.771521], [2.003118, 5.396451, 2.717126], [7.991337, 7.160294, 3.655055], [7.99095, 4.490241, 4.345295], [7.967863, 1.712207, 15.056726], [1.984067, 3.543048, 13.782592], [7.9739, 5.337323, 13.089037], [7.975566, 2.640374, 12.143829], [1.987112, 4.465747, 11.19996], [5.98177, 1.770077, 10.335254], [7.979827, 3.538941, 9.470548], [1.991373, 5.364313, 8.526679], [1.99304, 2.667364, 7.581471], [7.982872, 4.461639, 6.887916], [1.999076, 6.292481, 5.613782]]}}, {"cell": "Σ5(210) tilt boundary with one Ca", "site": "in place of one Al, 0.1 Å from site 2, 12 neighbours at 3.04–3.10 Å and the next at 3.95", "energy_from_the_grain_eV": -1.429, "k_mesh": [6, 6, 3], "energy_eV": -48832.242860854756, "stress_GPa": [[0.4415, -0.0026, -0.0333], [-0.0026, 0.1383, -0.0349], [-0.0333, -0.0349, -1.3015]], "total_site_moment_bohr_magnetons": 0.0, "start_made_by": "relaxation in the learned potential PET-OMat", "start_angstrom": {"symbols": ["Al", "Al", "Al", "Al", "Al", "Al", "Al", "Al", "Al", "Al", "Al", "Al", "Al", "Al", "Al", "Al", "Al", "Al", "Al", "Al", "Al", "Al", "Al", "Al", "Al", "Al", "Al", "Al", "Al", "Al", "Al", "Al", "Al", "Al", "Al", "Al", "Al", "Al", "Al", "Al", "Al", "Al", "Al", "Ca", "Al", "Al", "Al", "Al", "Al", "Al", "Al", "Al", "Al", "Al", "Al", "Al", "Al", "Al", "Al", "Al", "Al", "Al", "Al", "Al", "Al", "Al", "Al", "Al", "Al", "Al", "Al", "Al", "Al", "Al", "Al", "Al", "Al", "Al", "Al", "Al", "Al", "Al", "Al", "Al", "Al", "Al", "Al", "Al"], "cell": [[7.9864, 0.0, 0.0], [0.0, 8.929067, 0.0], [1.963323, -0.967316, 20.647925]], "positions": [[3.967907, 7.985078, 16.333174], [3.968597, 5.309769, 17.000968], [1.970806, 7.074702, 17.936485], [1.970402, 4.42302, 18.87857], [3.966004, 6.195193, 19.728244], [9.953737, -0.937959, 20.62095], [2.002102, 1.810373, 0.884797], [4.009625, 3.563003, 1.742959], [4.011275, 0.938903, 2.687957], [1.998714, 2.636748, 3.590756], [1.996854, 0.022099, 4.3418], [1.978068, 6.189781, 15.070246], [3.983447, 8.020154, 13.806872], [1.9888, 0.881565, 13.131232], [1.990917, 7.116904, 12.181443], [3.991783, 0.015714, 11.248516], [7.975485, 6.245679, 10.410653], [1.99509, 8.037866, 9.5293], [4.007088, 0.918709, 8.572657], [3.946322, 7.14639, 7.723219], [1.996178, 0.01275, 6.911642], [3.927938, 1.811848, 5.623151], [5.967202, 3.521086, 16.327438], [5.967265, 0.848268, 16.999942], [3.967517, 2.606596, 17.932097], [3.966856, -0.034835, 18.877971], [5.963967, 1.727403, 19.727966], [3.965734, 3.508707, 20.612065], [4.009982, 6.285278, 0.855716], [5.994016, 8.064178, 1.729972], [5.991382, 5.361592, 2.669568], [3.949557, 7.160529, 3.525016], [3.838271, 4.448298, 4.314685], [3.973245, 1.728759, 15.071924], [5.981726, 3.553652, 13.800545], [3.985538, 5.345502, 13.126462], [3.988365, 2.64847, 12.179024], [5.985114, 4.469529, 11.242183], [1.994106, 1.771525, 10.385076], [4.002097, 3.530144, 9.510648], [5.988778, 5.34083, 8.585159], [5.989007, 2.724054, 7.495242], [3.843694, 4.431749, 6.933054], [5.991543, 6.135808, 5.624023], [7.959975, 7.984433, 16.331805], [7.961898, 5.311607, 17.001507], [5.962355, 7.074783, 17.937855], [5.963507, 4.422683, 18.877848], [7.95951, 6.196466, 19.716434], [5.964038, -0.937435, 20.619934], [5.995303, 1.821086, 0.900834], [7.980429, 3.564019, 1.743279], [7.973392, 0.939759, 2.689123], [5.990261, 2.742863, 3.756987], [5.988947, 0.062603, 4.33303], [5.970142, 6.192729, 15.071053], [7.980453, 8.020104, 13.805449], [5.981042, 0.88346, 13.128717], [5.983674, 7.118853, 12.189425], [7.97944, 0.015478, 11.246489], [3.997482, 6.246889, 10.410134], [5.988035, 8.024924, 9.52066], [7.970115, 0.921623, 8.570601], [8.032348, 7.147101, 7.724615], [5.988932, 0.048945, 6.917593], [8.05638, 1.811529, 5.621538], [1.968379, 3.519371, 16.330866], [1.969321, 0.847386, 17.000734], [7.959973, 2.609579, 17.942354], [7.960821, -0.033207, 18.882004], [1.969322, 1.727118, 19.729098], [7.959147, 3.515346, 20.625302], [7.980002, 6.285269, 0.855811], [2.001567, 8.07325, 1.725972], [1.999605, 5.38318, 2.57682], [8.03239, 7.160806, 3.524403], [8.138878, 4.449309, 4.313995], [7.966603, 1.726145, 15.071057], [1.988184, 3.551329, 13.803276], [7.976823, 5.345302, 13.127362], [7.979615, 2.64692, 12.178432], [1.992098, 4.463837, 11.254215], [5.986486, 1.781321, 10.369116], [7.974319, 3.529943, 9.511454], [1.996208, 5.36562, 8.671391], [1.997983, 2.625671, 7.66072], [8.136325, 4.430041, 6.933335], [1.996689, 6.361841, 5.623454]]}, "relaxed_by_dft_angstrom": {"symbols": ["Al", "Al", "Al", "Al", "Al", "Al", "Al", "Al", "Al", "Al", "Al", "Al", "Al", "Al", "Al", "Al", "Al", "Al", "Al", "Al", "Al", "Al", "Al", "Al", "Al", "Al", "Al", "Al", "Al", "Al", "Al", "Al", "Al", "Al", "Al", "Al", "Al", "Al", "Al", "Al", "Al", "Al", "Al", "Ca", "Al", "Al", "Al", "Al", "Al", "Al", "Al", "Al", "Al", "Al", "Al", "Al", "Al", "Al", "Al", "Al", "Al", "Al", "Al", "Al", "Al", "Al", "Al", "Al", "Al", "Al", "Al", "Al", "Al", "Al", "Al", "Al", "Al", "Al", "Al", "Al", "Al", "Al", "Al", "Al", "Al", "Al", "Al", "Al"], "cell": [[7.9864, 0.0, 0.0], [0.0, 8.929067, 0.0], [1.963323, -0.967316, 20.647925]], "positions": [[3.970901, 7.973724, 16.334206], [3.968874, 5.30137, 16.995637], [1.972146, 7.070752, 17.936528], [1.974159, 4.420972, 18.874573], [3.96643, 6.194149, 19.725709], [9.947681, -0.940055, 20.620743], [2.001573, 1.81463, 0.880954], [4.003849, 3.566545, 1.734546], [4.005694, 0.936141, 2.676804], [1.998736, 2.654557, 3.585854], [2.000344, 0.032273, 4.337171], [1.982598, 6.170752, 15.073343], [3.982833, 8.020128, 13.806553], [1.989279, 0.883762, 13.119082], [1.990272, 7.119159, 12.183472], [3.995708, 0.020623, 11.247941], [7.970828, 6.24897, 10.413939], [1.99152, 8.03507, 9.539818], [3.996194, 0.909032, 8.579668], [3.940988, 7.142351, 7.745381], [1.993108, 0.008789, 6.907063], [3.944252, 1.848208, 5.626023], [5.965701, 3.503945, 16.331984], [5.968505, 0.838592, 17.00381], [3.967876, 2.602163, 17.939176], [3.967706, -0.038911, 18.88462], [5.963766, 1.728902, 19.722207], [3.966821, 3.513631, 20.619604], [4.008882, 6.283452, 0.854522], [5.995478, 8.049253, 1.741858], [5.994251, 5.363333, 2.649301], [3.946455, 7.164137, 3.507056], [3.868246, 4.451147, 4.309896], [3.977814, 1.713108, 15.076143], [5.983209, 3.549458, 13.807399], [3.983098, 5.345416, 13.127261], [3.9876, 2.653955, 12.184802], [5.983944, 4.46993, 11.245944], [1.991903, 1.780688, 10.390766], [3.995823, 3.531279, 9.519147], [5.986124, 5.34202, 8.602064], [5.987058, 2.721199, 7.556051], [3.860467, 4.431344, 6.928472], [5.988414, 6.196664, 5.62492], [7.960985, 7.97274, 16.3305], [7.964206, 5.300101, 17.000911], [5.964035, 7.069475, 17.9352], [5.960687, 4.42304, 18.875504], [7.959744, 6.19636, 19.714622], [5.969879, -0.939857, 20.620823], [5.9947, 1.81273, 0.889389], [7.983951, 3.56678, 1.73474], [7.982407, 0.935417, 2.675759], [5.993633, 2.740384, 3.70287], [5.994166, 0.083423, 4.324251], [5.971554, 6.169576, 15.071215], [7.982246, 8.018467, 13.80477], [5.980232, 0.884344, 13.125484], [5.983601, 7.11739, 12.196704], [7.971758, 0.02132, 11.247284], [3.99815, 6.248082, 10.414915], [5.98538, 8.012564, 9.517955], [7.97545, 0.909217, 8.579844], [8.032702, 7.14251, 7.743154], [5.987136, 0.069833, 6.925431], [8.037299, 1.850056, 5.620815], [1.972962, 3.501466, 16.328852], [1.971313, 0.837628, 17.004796], [7.96125, 2.602642, 17.934587], [7.960012, -0.033983, 18.879124], [1.96896, 1.729057, 19.72451], [7.958196, 3.513436, 20.615829], [7.980777, 6.282482, 0.854264], [2.000014, 8.068334, 1.71875], [1.99986, 5.381376, 2.600292], [8.040326, 7.165046, 3.512416], [8.117324, 4.452257, 4.312451], [7.969768, 1.71461, 15.073104], [1.987742, 3.548264, 13.803144], [7.979863, 5.346336, 13.125485], [7.978757, 2.651709, 12.184875], [1.990153, 4.474178, 11.249243], [5.984399, 1.778309, 10.381172], [7.974536, 3.531219, 9.518127], [1.993299, 5.357695, 8.647858], [1.993873, 2.629411, 7.66443], [8.114417, 4.431736, 6.929307], [2.001688, 6.381519, 5.620676]]}}, {"cell": "Σ5(210) tilt boundary with one Ca", "site": "in place of one Al, 0.7 Å from site 3, 15 neighbours at 2.93–3.54 Å and the next at 4.04", "energy_from_the_grain_eV": -1.222, "k_mesh": [6, 6, 3], "energy_eV": -48832.085841014494, "stress_GPa": [[0.2563, 0.0006, -0.0285], [0.0006, -0.2101, 0.5228], [-0.0285, 0.5228, -0.6068]], "total_site_moment_bohr_magnetons": 0.0, "start_made_by": "relaxation in the learned potential PET-OMat", "start_angstrom": {"symbols": ["Al", "Al", "Al", "Al", "Al", "Al", "Al", "Al", "Al", "Al", "Al", "Al", "Al", "Al", "Al", "Al", "Al", "Al", "Al", "Al", "Al", "Al", "Al", "Ca", "Al", "Al", "Al", "Al", "Al", "Al", "Al", "Al", "Al", "Al", "Al", "Al", "Al", "Al", "Al", "Al", "Al", "Al", "Al", "Al", "Al", "Al", "Al", "Al", "Al", "Al", "Al", "Al", "Al", "Al", "Al", "Al", "Al", "Al", "Al", "Al", "Al", "Al", "Al", "Al", "Al", "Al", "Al", "Al", "Al", "Al", "Al", "Al", "Al", "Al", "Al", "Al", "Al", "Al", "Al", "Al", "Al", "Al", "Al", "Al", "Al", "Al", "Al", "Al"], "cell": [[7.9864, 0.0, 0.0], [0.0, 8.929067, 0.0], [1.963323, -0.967316, 20.647925]], "positions": [[3.607007, 7.65019, 16.391094], [3.931217, 5.150189, 17.14448], [1.976005, 6.841679, 18.287862], [1.974369, 4.21428, 18.975697], [4.016709, 6.054657, 19.865785], [9.956796, -1.023322, 20.764394], [2.007517, 1.717814, 0.921985], [3.999152, 3.482693, 1.781906], [3.995967, 0.852805, 2.736133], [2.002007, 2.629368, 3.672736], [2.003677, -0.029772, 4.377819], [1.981931, 6.107807, 14.929257], [4.016554, 8.207663, 13.903494], [1.984384, 0.97823, 13.026141], [1.986334, 7.251558, 12.190964], [3.997246, 0.119912, 11.224042], [7.98475, 6.370155, 10.334935], [1.992225, 8.116047, 9.488598], [3.989764, 0.999337, 8.539638], [3.992699, 7.222404, 7.586797], [1.995796, 0.080689, 6.91309], [3.99476, 1.833686, 5.640005], [5.970804, 3.57135, 16.312803], [5.974531, 0.501316, 16.292777], [4.003833, 2.480944, 17.890985], [3.986894, -0.170625, 18.853451], [5.964702, 1.593386, 19.69673], [3.974826, 3.386449, 20.68655], [4.000425, 6.16684, 0.990739], [5.994648, 7.962397, 1.823834], [5.99752, 5.312527, 2.751597], [3.994191, 7.091358, 3.69923], [3.993548, 4.421313, 4.360767], [3.817604, 2.046562, 14.847241], [5.976725, 3.721749, 13.757271], [4.013561, 5.519056, 13.057105], [3.991809, 2.802746, 12.092421], [5.982618, 4.610241, 11.17765], [1.990461, 1.884534, 10.333458], [3.988914, 3.652567, 9.451524], [5.986968, 5.471512, 8.525907], [5.988175, 2.752979, 7.577964], [3.994451, 4.547206, 6.894447], [5.991899, 6.301758, 5.642246], [8.335877, 7.640788, 16.389609], [8.003669, 5.148323, 17.151179], [5.965032, 6.903279, 17.977325], [5.965352, 4.296636, 18.956725], [7.914898, 6.055867, 19.865602], [5.963921, -1.038337, 20.700151], [5.992281, 1.718109, 0.921878], [7.99244, 3.48365, 1.790158], [7.99028, 0.866792, 2.768808], [5.987566, 2.629737, 3.671872], [5.983075, -0.029441, 4.375039], [5.969135, 6.253885, 15.144786], [7.935545, 8.209459, 13.901769], [5.97496, 1.044683, 13.093201], [5.979857, 7.268791, 12.166351], [7.96617, 0.121476, 11.225118], [3.983015, 6.370153, 10.334408], [5.985806, 8.113807, 9.482084], [7.984994, 0.999336, 8.539713], [7.984429, 7.223145, 7.587315], [5.989277, 0.079301, 6.910049], [7.986103, 1.835994, 5.641289], [1.976103, 3.520374, 16.295005], [1.971411, 0.845151, 16.958226], [7.930696, 2.481919, 17.895254], [7.943871, -0.172868, 18.852257], [1.972855, 1.580096, 19.749813], [7.954535, 3.386447, 20.686777], [7.99301, 6.172931, 0.961349], [2.003206, 7.962246, 1.824316], [1.995988, 5.312001, 2.750781], [7.988281, 7.09717, 3.693915], [7.98711, 4.424803, 4.365383], [8.124816, 2.048202, 14.840086], [1.984068, 3.715686, 13.702197], [7.941236, 5.519703, 13.059606], [7.967849, 2.803305, 12.091451], [1.989238, 4.603217, 11.164929], [5.98341, 1.892903, 10.317667], [7.982618, 3.652403, 9.451388], [1.994677, 5.474685, 8.519104], [1.996026, 2.75515, 7.580438], [7.983922, 4.546861, 6.897526], [1.995911, 6.301212, 5.641997]]}, "relaxed_by_dft_angstrom": {"symbols": ["Al", "Al", "Al", "Al", "Al", "Al", "Al", "Al", "Al", "Al", "Al", "Al", "Al", "Al", "Al", "Al", "Al", "Al", "Al", "Al", "Al", "Al", "Al", "Ca", "Al", "Al", "Al", "Al", "Al", "Al", "Al", "Al", "Al", "Al", "Al", "Al", "Al", "Al", "Al", "Al", "Al", "Al", "Al", "Al", "Al", "Al", "Al", "Al", "Al", "Al", "Al", "Al", "Al", "Al", "Al", "Al", "Al", "Al", "Al", "Al", "Al", "Al", "Al", "Al", "Al", "Al", "Al", "Al", "Al", "Al", "Al", "Al", "Al", "Al", "Al", "Al", "Al", "Al", "Al", "Al", "Al", "Al", "Al", "Al", "Al", "Al", "Al", "Al"], "cell": [[7.9864, 0.0, 0.0], [0.0, 8.929067, 0.0], [1.963323, -0.967316, 20.647925]], "positions": [[3.694246, 7.616839, 16.384468], [3.933178, 5.140839, 17.14845], [1.973528, 6.889102, 18.221204], [1.970621, 4.263945, 18.975571], [3.992976, 6.065974, 19.852656], [9.956836, -1.033336, 20.726889], [2.012605, 1.698893, 0.916686], [3.998627, 3.466083, 1.780271], [3.999646, 0.841056, 2.740366], [2.000643, 2.621193, 3.665804], [2.000104, -0.031367, 4.378095], [1.981617, 6.113383, 14.945978], [4.01895, 8.233728, 13.899337], [1.987537, 1.004852, 13.00344], [1.990328, 7.265152, 12.191677], [4.000174, 0.128469, 11.219112], [7.979791, 6.37417, 10.335545], [1.990267, 8.120623, 9.492712], [3.985699, 1.003086, 8.533127], [3.987115, 7.229536, 7.593075], [1.9924, 0.088769, 6.912164], [3.99557, 1.84276, 5.632893], [5.964502, 3.553868, 16.326702], [5.972841, 0.531001, 16.342672], [3.986466, 2.489952, 17.936066], [3.985442, -0.172055, 18.869006], [5.96481, 1.588092, 19.717288], [3.975112, 3.388815, 20.684291], [3.998674, 6.159494, 0.982667], [5.994319, 7.948722, 1.822616], [5.997567, 5.297212, 2.745238], [3.997612, 7.08685, 3.697523], [4.000999, 4.413566, 4.360428], [3.827248, 2.040172, 14.855087], [5.9817, 3.715334, 13.761646], [4.010789, 5.525079, 13.059514], [3.989329, 2.809452, 12.098706], [5.98106, 4.621085, 11.177801], [1.989498, 1.891093, 10.318982], [3.985663, 3.661236, 9.455629], [5.983832, 5.476402, 8.513535], [5.984687, 2.761699, 7.572006], [3.986075, 4.560166, 6.894014], [5.989685, 6.308461, 5.638808], [8.242583, 7.610875, 16.384], [7.999589, 5.138087, 17.146422], [5.966146, 6.907172, 18.00143], [5.963881, 4.298692, 18.956295], [7.936353, 6.06403, 19.852425], [5.964606, -1.058385, 20.68828], [5.986945, 1.699776, 0.919596], [7.992155, 3.465474, 1.778495], [7.993001, 0.852164, 2.749798], [5.995457, 2.620325, 3.667245], [5.998999, -0.032704, 4.378344], [5.972165, 6.221817, 15.117906], [7.942794, 8.232772, 13.898506], [5.981424, 1.053052, 13.061945], [5.980843, 7.273589, 12.180325], [7.964682, 0.128341, 11.221658], [3.986223, 6.373973, 10.333855], [5.983565, 8.114438, 9.487763], [7.981526, 1.003798, 8.533611], [7.981536, 7.231163, 7.59311], [5.983014, 0.085561, 6.914052], [7.984998, 1.839083, 5.639593], [1.974117, 3.483495, 16.325216], [1.970233, 0.782215, 16.983081], [7.943561, 2.491911, 17.93771], [7.945384, -0.172692, 18.870498], [1.970448, 1.588392, 19.737348], [7.950465, 3.388466, 20.686571], [7.993908, 6.166408, 0.966104], [2.004516, 7.948324, 1.822163], [2.001066, 5.296416, 2.749128], [7.991469, 7.090687, 3.69009], [7.989725, 4.410403, 4.360729], [8.123791, 2.034254, 14.848728], [1.984723, 3.724957, 13.728828], [7.950667, 5.52592, 13.053829], [7.973498, 2.809044, 12.095295], [1.990138, 4.609954, 11.173991], [5.982778, 1.900936, 10.307528], [7.980851, 3.66195, 9.454621], [1.990917, 5.481397, 8.521407], [1.992152, 2.759679, 7.576608], [7.984894, 4.562629, 6.894427], [1.998343, 6.307983, 5.639146]]}}, {"cell": "Σ5(210) tilt boundary with one Ca", "site": "in place of one Al, 0.8 Å from site 3, 15 neighbours at 2.94–3.55 Å and the next at 4.04", "energy_from_the_grain_eV": -1.213, "k_mesh": [6, 6, 3], "energy_eV": -48832.07055776242, "stress_GPa": [[0.2558, 0.0013, -0.0167], [0.0013, -0.1518, -0.5964], [-0.0167, -0.5964, -0.7486]], "total_site_moment_bohr_magnetons": 0.0, "start_made_by": "relaxation in the learned potential PET-OMat", "start_angstrom": {"symbols": ["Al", "Al", "Al", "Al", "Al", "Al", "Al", "Al", "Al", "Al", "Al", "Al", "Al", "Al", "Al", "Al", "Al", "Al", "Al", "Al", "Al", "Al", "Al", "Al", "Al", "Al", "Al", "Al", "Al", "Al", "Al", "Al", "Al", "Al", "Al", "Ca", "Al", "Al", "Al", "Al", "Al", "Al", "Al", "Al", "Al", "Al", "Al", "Al", "Al", "Al", "Al", "Al", "Al", "Al", "Al", "Al", "Al", "Al", "Al", "Al", "Al", "Al", "Al", "Al", "Al", "Al", "Al", "Al", "Al", "Al", "Al", "Al", "Al", "Al", "Al", "Al", "Al", "Al", "Al", "Al", "Al", "Al", "Al", "Al", "Al", "Al", "Al", "Al"], "cell": [[7.9864, 0.0, 0.0], [0.0, 8.929067, 0.0], [1.963323, -0.967316, 20.647925]], "positions": [[3.972305, 8.150389, 16.361894], [3.972784, 5.479217, 17.02413], [1.983776, 7.227162, 18.019213], [1.988632, 4.532545, 18.886338], [3.971603, 6.300512, 19.778167], [9.961086, -0.842131, 20.688728], [2.006342, 1.908635, 0.932378], [4.001769, 3.659632, 1.773843], [3.998713, 0.993761, 2.723429], [2.001753, 2.741474, 3.660599], [2.000118, 0.060961, 4.338496], [1.805212, 6.485586, 15.279399], [3.980652, 8.05029, 13.802556], [1.948784, 0.708962, 12.972975], [2.018544, 6.978372, 12.208806], [3.983166, -0.122688, 11.146199], [7.977623, 6.086614, 10.344767], [2.001201, 7.863001, 9.45192], [3.987595, 0.791891, 8.45469], [3.989414, 7.031782, 7.56991], [1.984411, -0.109058, 6.867129], [3.995212, 1.799309, 5.588135], [5.9262, 3.713354, 16.222084], [5.935707, 1.021427, 17.054851], [3.973365, 2.764466, 17.946061], [3.972411, 0.094087, 18.932612], [5.973282, 1.851014, 19.760163], [3.970826, 3.617525, 20.659965], [4.003513, 6.363774, 0.91765], [5.997986, 8.117973, 1.777598], [5.99397, 5.455111, 2.712087], [3.998107, 7.201285, 3.65339], [3.996371, 4.53011, 4.341591], [3.974903, 1.779907, 14.976183], [6.357047, 3.209397, 13.732165], [3.974878, 4.978201, 13.817254], [3.979549, 2.461429, 12.123672], [5.966488, 4.327626, 11.258226], [2.025224, 1.630656, 10.224195], [3.985853, 3.441677, 9.443289], [5.978282, 5.256716, 8.539463], [5.990311, 2.581343, 7.529938], [3.989439, 4.382641, 6.876971], [5.992348, 6.255602, 5.593281], [7.968382, 8.154252, 16.420962], [7.967103, 5.407425, 17.094131], [5.961363, 7.227969, 18.018051], [5.955856, 4.533269, 18.885661], [7.964431, 6.291527, 19.765686], [5.965861, -0.841723, 20.688339], [5.999345, 1.909655, 0.937367], [7.995183, 3.659114, 1.769952], [7.994193, 0.994902, 2.72441], [5.993597, 2.741351, 3.660689], [5.992737, 0.060444, 4.336767], [6.137354, 6.492203, 15.277579], [7.971484, 8.005971, 13.825342], [6.011896, 0.710073, 12.967684], [5.943083, 6.976955, 12.209538], [7.977569, -0.216058, 11.13358], [3.983406, 6.096501, 10.418048], [5.971895, 7.862535, 9.452663], [7.980086, 0.788872, 8.488573], [7.982164, 7.034147, 7.568579], [5.992674, -0.109467, 6.865841], [7.987351, 1.80273, 5.588531], [2.022817, 3.71131, 16.224076], [2.011539, 1.021164, 17.057143], [7.965897, 2.747812, 17.918959], [7.964721, 0.085138, 18.949006], [1.969545, 1.850403, 19.759075], [7.963367, 3.618013, 20.654887], [7.995012, 6.363518, 0.917489], [2.005666, 8.116231, 1.781826], [2.005111, 5.454689, 2.715931], [7.990954, 7.203394, 3.647779], [7.988471, 4.531145, 4.32922], [7.967004, 1.636137, 15.197589], [1.594114, 3.208125, 13.733968], [7.972273, 5.338888, 13.144915], [7.973783, 2.385206, 11.826814], [1.997234, 4.328325, 11.258853], [5.943426, 1.631841, 10.223602], [7.980964, 3.452352, 9.380742], [1.996912, 5.257172, 8.538979], [1.989457, 2.581244, 7.529248], [7.982183, 4.402933, 6.859306], [1.99628, 6.256055, 5.593653]]}, "relaxed_by_dft_angstrom": {"symbols": ["Al", "Al", "Al", "Al", "Al", "Al", "Al", "Al", "Al", "Al", "Al", "Al", "Al", "Al", "Al", "Al", "Al", "Al", "Al", "Al", "Al", "Al", "Al", "Al", "Al", "Al", "Al", "Al", "Al", "Al", "Al", "Al", "Al", "Al", "Al", "Ca", "Al", "Al", "Al", "Al", "Al", "Al", "Al", "Al", "Al", "Al", "Al", "Al", "Al", "Al", "Al", "Al", "Al", "Al", "Al", "Al", "Al", "Al", "Al", "Al", "Al", "Al", "Al", "Al", "Al", "Al", "Al", "Al", "Al", "Al", "Al", "Al", "Al", "Al", "Al", "Al", "Al", "Al", "Al", "Al", "Al", "Al", "Al", "Al", "Al", "Al", "Al", "Al"], "cell": [[7.9864, 0.0, 0.0], [0.0, 8.929067, 0.0], [1.963323, -0.967316, 20.647925]], "positions": [[3.97076, 8.131015, 16.350136], [3.972427, 5.481679, 17.056892], [1.97575, 7.231507, 18.011517], [1.986199, 4.538447, 18.89042], [3.969593, 6.308569, 19.784321], [9.958301, -0.840861, 20.686185], [2.005408, 1.906219, 0.941638], [4.001423, 3.66139, 1.773236], [4.001683, 1.007094, 2.725695], [2.00287, 2.759426, 3.661936], [2.005065, 0.083038, 4.341214], [1.801905, 6.469302, 15.256142], [3.981343, 8.0455, 13.783936], [1.951896, 0.709251, 12.957981], [2.005335, 6.982834, 12.173463], [3.985035, -0.127369, 11.142323], [7.977123, 6.085869, 10.37157], [1.997576, 7.855497, 9.457341], [3.983546, 0.772654, 8.462827], [3.988036, 7.007086, 7.595232], [1.983698, -0.132965, 6.867567], [3.994706, 1.802996, 5.589083], [5.927765, 3.726805, 16.228595], [5.937587, 1.01737, 17.052546], [3.971809, 2.76299, 17.935967], [3.970881, 0.098091, 18.930494], [5.966442, 1.850498, 19.762829], [3.968536, 3.616395, 20.659317], [4.002692, 6.364664, 0.925633], [5.997882, 8.123231, 1.781271], [5.997727, 5.465314, 2.716888], [3.997214, 7.219121, 3.655504], [3.999757, 4.551997, 4.336971], [3.974674, 1.748266, 14.99807], [6.285779, 3.184925, 13.733523], [3.980627, 5.009399, 13.777822], [3.986039, 2.472645, 12.106342], [5.9639, 4.325973, 11.241126], [2.012998, 1.637349, 10.237318], [3.984336, 3.420069, 9.453297], [5.974256, 5.235044, 8.541693], [5.985557, 2.560317, 7.544978], [3.985268, 4.362946, 6.873376], [5.994049, 6.261998, 5.602014], [7.966721, 8.16404, 16.387825], [7.964616, 5.424452, 17.103779], [5.966216, 7.233207, 18.011012], [5.954181, 4.538614, 18.891515], [7.962864, 6.29806, 19.775342], [5.966707, -0.841766, 20.687055], [5.997872, 1.906916, 0.936989], [7.994575, 3.661678, 1.774061], [7.994221, 1.0042, 2.72366], [5.996524, 2.758573, 3.661124], [5.996013, 0.07869, 4.338316], [6.147361, 6.480686, 15.253572], [7.977197, 7.984262, 13.78967], [6.015175, 0.707304, 12.968225], [5.961254, 6.983603, 12.174682], [7.975032, -0.166254, 11.120906], [3.984005, 6.087272, 10.394449], [5.969966, 7.85555, 9.457035], [7.97861, 0.773301, 8.48124], [7.977377, 7.011944, 7.601553], [5.98625, -0.130091, 6.866538], [7.98852, 1.817113, 5.591923], [2.016726, 3.723669, 16.230056], [2.007467, 1.017494, 17.06003], [7.963034, 2.756909, 17.924789], [7.963286, 0.089124, 18.936642], [1.97346, 1.850037, 19.764647], [7.962266, 3.618496, 20.659472], [7.994393, 6.364278, 0.925193], [2.004945, 8.124164, 1.786472], [2.005614, 5.465036, 2.711436], [7.996327, 7.221615, 3.653566], [7.994388, 4.550925, 4.333437], [7.971955, 1.647315, 15.187033], [1.676837, 3.183582, 13.733844], [7.975474, 5.289383, 13.121993], [7.97542, 2.444459, 11.879014], [2.003264, 4.32467, 11.241318], [5.955742, 1.636439, 10.237201], [7.978126, 3.439245, 9.407364], [1.994253, 5.235449, 8.538178], [1.987128, 2.559486, 7.541597], [7.978278, 4.386817, 6.866698], [1.995409, 6.261749, 5.600744]]}}, {"cell": "clean Σ9(221) tilt boundary", "dft_version": "0.2.0", "k_mesh": [6, 6, 2], "energy_eV": -51873.95274300951, "stress_GPa": [[0.6653, -0.0, -0.0], [-0.0, 0.4298, -0.0756], [-0.0, -0.0756, -0.1205]], "total_site_moment_bohr_magnetons": 0.0, "start_made_by": "relaxation in the learned potential PET-OMat", "start_angstrom": {"symbols": ["Al", "Al", "Al", "Al", "Al", "Al", "Al", "Al", "Al", "Al", "Al", "Al", "Al", "Al", "Al", "Al", "Al", "Al", "Al", "Al", "Al", "Al", "Al", "Al", "Al", "Al", "Al", "Al", "Al", "Al", "Al", "Al", "Al", "Al", "Al", "Al", "Al", "Al", "Al", "Al", "Al", "Al", "Al", "Al", "Al", "Al", "Al", "Al", "Al", "Al", "Al", "Al", "Al", "Al", "Al", "Al", "Al", "Al", "Al", "Al", "Al", "Al", "Al", "Al", "Al", "Al", "Al", "Al", "Al", "Al", "Al", "Al", "Al", "Al", "Al", "Al", "Al", "Al", "Al", "Al", "Al", "Al", "Al", "Al", "Al", "Al", "Al", "Al", "Al", "Al", "Al", "Al", "Al", "Al", "Al", "Al"], "cell": [[8.470856, 0.0, 0.0], [0.0, 8.470856, 0.0], [-0.0, -1.976533, 22.169873]], "positions": [[0.696981, 6.234235, 17.330133], [2.10879, 0.186205, 16.924385], [0.696981, 1.96728, 18.621892], [2.10879, 4.391044, 18.980704], [0.696981, -1.683618, 19.920353], [2.10879, 0.587889, 20.543976], [0.696981, 2.988031, 21.191383], [2.10879, 5.304702, 21.759375], [0.696981, 1.185464, 0.437215], [2.10879, 3.502134, 1.005208], [0.696981, 5.902277, 1.652615], [2.10879, 8.173784, 2.276238], [0.696981, 2.099122, 3.215887], [2.10879, 4.522885, 3.574698], [0.696981, 6.30396, 5.272205], [2.10879, 0.255931, 4.866457], [0.696981, 2.575184, 16.034259], [2.10879, 4.859469, 15.412936], [0.696981, -1.197228, 14.764753], [2.10879, 1.113983, 14.130154], [0.696981, 3.473735, 13.374828], [2.10879, 5.840253, 12.779496], [0.696981, -0.286709, 12.099228], [2.10879, 2.048191, 11.437266], [0.696981, 4.441974, 10.759324], [2.10879, 6.776875, 10.097363], [0.696981, 0.649913, 9.417095], [2.10879, 3.016431, 8.821762], [0.696981, 5.376183, 8.066436], [2.10879, 7.687393, 7.431838], [0.696981, 1.630697, 6.783655], [2.10879, 3.914982, 6.162332], [3.5206, 6.234235, 17.330133], [4.932409, 0.186205, 16.924385], [3.5206, 1.96728, 18.621892], [4.932409, 4.391044, 18.980704], [3.5206, -1.683618, 19.920353], [4.932409, 0.587889, 20.543976], [3.5206, 2.988031, 21.191383], [4.932409, 5.304702, 21.759375], [3.5206, 1.185464, 0.437215], [4.932409, 3.502134, 1.005208], [3.5206, 5.902277, 1.652615], [4.932409, 8.173784, 2.276238], [3.5206, 2.099122, 3.215887], [4.932409, 4.522885, 3.574698], [3.5206, 6.30396, 5.272205], [4.932409, 0.255931, 4.866457], [3.5206, 2.575184, 16.034259], [4.932409, 4.859469, 15.412936], [3.5206, -1.197228, 14.764753], [4.932409, 1.113983, 14.130154], [3.5206, 3.473735, 13.374828], [4.932409, 5.840253, 12.779496], [3.5206, -0.286709, 12.099228], [4.932409, 2.048191, 11.437266], [3.5206, 4.441974, 10.759324], [4.932409, 6.776875, 10.097363], [3.5206, 0.649913, 9.417095], [4.932409, 3.016431, 8.821762], [3.5206, 5.376183, 8.066436], [4.932409, 7.687393, 7.431838], [3.5206, 1.630697, 6.783655], [4.932409, 3.914982, 6.162332], [6.344218, 6.234235, 17.330133], [7.756028, 0.186205, 16.924385], [6.344218, 1.96728, 18.621892], [7.756028, 4.391044, 18.980704], [6.344218, -1.683618, 19.920353], [7.756028, 0.587889, 20.543976], [6.344218, 2.988031, 21.191383], [7.756028, 5.304702, 21.759375], [6.344218, 1.185464, 0.437215], [7.756028, 3.502134, 1.005208], [6.344218, 5.902277, 1.652615], [7.756028, 8.173784, 2.276238], [6.344218, 2.099122, 3.215887], [7.756028, 4.522885, 3.574698], [6.344218, 6.30396, 5.272205], [7.756028, 0.255931, 4.866457], [6.344218, 2.575184, 16.034259], [7.756028, 4.859469, 15.412936], [6.344218, -1.197228, 14.764753], [7.756028, 1.113983, 14.130154], [6.344218, 3.473735, 13.374828], [7.756028, 5.840253, 12.779496], [6.344218, -0.286709, 12.099228], [7.756028, 2.048191, 11.437266], [6.344218, 4.441974, 10.759324], [7.756028, 6.776875, 10.097363], [6.344218, 0.649913, 9.417095], [7.756028, 3.016431, 8.821762], [6.344218, 5.376183, 8.066436], [7.756028, 7.687393, 7.431838], [6.344218, 1.630697, 6.783655], [7.756028, 3.914982, 6.162332]]}, "relaxed_by_dft_angstrom": {"symbols": ["Al", "Al", "Al", "Al", "Al", "Al", "Al", "Al", "Al", "Al", "Al", "Al", "Al", "Al", "Al", "Al", "Al", "Al", "Al", "Al", "Al", "Al", "Al", "Al", "Al", "Al", "Al", "Al", "Al", "Al", "Al", "Al", "Al", "Al", "Al", "Al", "Al", "Al", "Al", "Al", "Al", "Al", "Al", "Al", "Al", "Al", "Al", "Al", "Al", "Al", "Al", "Al", "Al", "Al", "Al", "Al", "Al", "Al", "Al", "Al", "Al", "Al", "Al", "Al", "Al", "Al", "Al", "Al", "Al", "Al", "Al", "Al", "Al", "Al", "Al", "Al", "Al", "Al", "Al", "Al", "Al", "Al", "Al", "Al", "Al", "Al", "Al", "Al", "Al", "Al", "Al", "Al", "Al", "Al", "Al", "Al"], "cell": [[8.470856, 0.0, 0.0], [0.0, 8.470856, 0.0], [0.0, -1.976533, 22.169873]], "positions": [[0.696981, 6.229001, 17.336479], [2.10879, 0.177222, 16.872557], [0.696981, 1.940327, 18.605692], [2.10879, 4.371226, 19.00581], [0.696981, -1.684727, 19.921226], [2.10879, 0.599334, 20.554629], [0.696981, 2.985345, 21.175423], [2.10879, 5.308832, 21.767718], [0.696981, 1.181334, 0.428872], [2.10879, 3.50482, 1.021167], [0.696981, 5.890831, 1.641961], [2.10879, 8.174893, 2.275364], [0.696981, 2.118939, 3.190781], [2.10879, 4.549839, 3.590899], [0.696981, 6.312944, 5.324033], [2.10879, 0.261165, 4.860111], [0.696981, 2.576846, 16.02574], [2.10879, 4.871409, 15.406802], [0.696981, -1.206397, 14.759712], [2.10879, 1.113511, 14.11714], [0.696981, 3.477314, 13.383515], [2.10879, 5.834682, 12.773413], [0.696981, -0.284554, 12.097152], [2.10879, 2.055143, 11.438552], [0.696981, 4.435023, 10.758039], [2.10879, 6.774719, 10.099438], [0.696981, 0.655483, 9.423177], [2.10879, 3.012851, 8.813076], [0.696981, 5.376655, 8.079451], [2.10879, 7.696562, 7.436878], [0.696981, 1.618757, 6.789789], [2.10879, 3.913319, 6.170851], [3.5206, 6.229001, 17.336479], [4.932409, 0.177222, 16.872557], [3.5206, 1.940327, 18.605692], [4.932409, 4.371226, 19.00581], [3.5206, -1.684727, 19.921226], [4.932409, 0.599334, 20.554629], [3.5206, 2.985345, 21.175423], [4.932409, 5.308832, 21.767718], [3.5206, 1.181334, 0.428872], [4.932409, 3.50482, 1.021167], [3.5206, 5.890831, 1.641961], [4.932409, 8.174893, 2.275364], [3.5206, 2.118939, 3.190781], [4.932409, 4.549839, 3.590899], [3.5206, 6.312944, 5.324033], [4.932409, 0.261165, 4.860111], [3.5206, 2.576846, 16.02574], [4.932409, 4.871409, 15.406802], [3.5206, -1.206397, 14.759712], [4.932409, 1.113511, 14.11714], [3.5206, 3.477314, 13.383515], [4.932409, 5.834682, 12.773413], [3.5206, -0.284554, 12.097152], [4.932409, 2.055143, 11.438552], [3.5206, 4.435023, 10.758039], [4.932409, 6.774719, 10.099438], [3.5206, 0.655483, 9.423177], [4.932409, 3.012851, 8.813076], [3.5206, 5.376655, 8.079451], [4.932409, 7.696562, 7.436878], [3.5206, 1.618757, 6.789789], [4.932409, 3.913319, 6.170851], [6.344218, 6.229001, 17.336479], [7.756028, 0.177222, 16.872557], [6.344218, 1.940327, 18.605692], [7.756028, 4.371226, 19.00581], [6.344218, -1.684727, 19.921226], [7.756028, 0.599334, 20.554629], [6.344218, 2.985345, 21.175423], [7.756028, 5.308832, 21.767718], [6.344218, 1.181334, 0.428872], [7.756028, 3.50482, 1.021167], [6.344218, 5.890831, 1.641961], [7.756028, 8.174893, 2.275364], [6.344218, 2.118939, 3.190781], [7.756028, 4.549839, 3.590899], [6.344218, 6.312944, 5.324033], [7.756028, 0.261165, 4.860111], [6.344218, 2.576846, 16.02574], [7.756028, 4.871409, 15.406802], [6.344218, -1.206397, 14.759712], [7.756028, 1.113511, 14.11714], [6.344218, 3.477314, 13.383515], [7.756028, 5.834682, 12.773413], [6.344218, -0.284554, 12.097152], [7.756028, 2.055143, 11.438552], [6.344218, 4.435023, 10.758039], [7.756028, 6.774719, 10.099438], [6.344218, 0.655483, 9.423177], [7.756028, 3.012851, 8.813076], [6.344218, 5.376655, 8.079451], [7.756028, 7.696562, 7.436878], [6.344218, 1.618757, 6.789789], [7.756028, 3.913319, 6.170851]]}}, {"cell": "Σ9(221) tilt boundary with one Ca", "site": "in place of one Al, 0.4 Å from site 5, with like sites only 2.82 Å apart, 14 neighbours at 2.99–3.31 Å and the next at 4.27", "energy_from_the_grain_eV": -1.441, "k_mesh": [6, 6, 2], "energy_eV": -53156.056386017975, "stress_GPa": [[-0.1728, 0.0033, -0.0995], [0.0033, -0.4, 0.1305], [-0.0995, 0.1305, -0.6935]], "total_site_moment_bohr_magnetons": 0.0, "start_made_by": "relaxation in the learned potential PET-OMat", "start_angstrom": {"symbols": ["Al", "Al", "Al", "Al", "Al", "Al", "Al", "Al", "Al", "Al", "Al", "Al", "Al", "Al", "Al", "Al", "Al", "Al", "Al", "Al", "Al", "Al", "Al", "Al", "Al", "Al", "Al", "Al", "Al", "Al", "Al", "Al", "Al", "Al", "Al", "Al", "Al", "Al", "Al", "Al", "Al", "Al", "Al", "Al", "Al", "Al", "Ca", "Al", "Al", "Al", "Al", "Al", "Al", "Al", "Al", "Al", "Al", "Al", "Al", "Al", "Al", "Al", "Al", "Al", "Al", "Al", "Al", "Al", "Al", "Al", "Al", "Al", "Al", "Al", "Al", "Al", "Al", "Al", "Al", "Al", "Al", "Al", "Al", "Al", "Al", "Al", "Al", "Al", "Al", "Al", "Al", "Al", "Al", "Al", "Al", "Al"], "cell": [[8.470856, 0.0, 0.0], [0.0, 8.470856, 0.0], [0.0, -1.976533, 22.169873]], "positions": [[0.708749, 6.551041, 17.384425], [2.115916, 0.38178, 16.738787], [0.69087, 1.778889, 18.666717], [2.097708, 4.224088, 18.444807], [0.663117, -2.269832, 19.993072], [2.077973, 0.158105, 20.441622], [0.649963, 2.666122, 21.173674], [2.064413, 4.898949, 21.950017], [0.651374, 0.773893, 0.384287], [2.06281, 3.156467, 0.913258], [0.620369, 5.483388, 1.764448], [2.046068, 7.816935, 2.419551], [0.636294, 1.825844, 2.891365], [2.004055, 4.052205, 3.633589], [0.564622, 6.482656, 4.655109], [2.024656, 0.567662, 4.919908], [0.708581, 2.832851, 16.156345], [2.123194, 5.124894, 15.490125], [0.714497, -1.001561, 14.743825], [2.128448, 1.37211, 14.163885], [0.718743, 3.711055, 13.490522], [2.135685, 6.045471, 12.806482], [0.726719, -0.050824, 12.146699], [2.140258, 2.287566, 11.509693], [0.73449, 4.651206, 10.833549], [2.151519, 6.996517, 10.152062], [0.734331, 0.862194, 9.500618], [2.15338, 3.215124, 8.905567], [0.755305, 5.593646, 8.158586], [2.120643, 7.888353, 7.436379], [0.702059, 1.819172, 6.92402], [2.123834, 4.062169, 6.285485], [3.534084, 6.551742, 17.383055], [4.94008, 0.383155, 16.739828], [3.511947, 1.780005, 18.667675], [4.920318, 4.22245, 18.442644], [3.479211, -2.268496, 19.992095], [4.899512, 0.156455, 20.42986], [3.466999, 2.664161, 21.185724], [4.879996, 4.902299, 21.935819], [3.479779, 0.778199, 0.383455], [4.883374, 3.147844, 0.901722], [3.468508, 5.486075, 1.781737], [4.913392, 7.828172, 2.413345], [3.470877, 1.774717, 2.904855], [4.899489, 3.992916, 3.612217], [3.523538, 6.393743, 4.963202], [5.011679, 0.578998, 4.915191], [3.532326, 2.832393, 16.155627], [4.946211, 5.124753, 15.488492], [3.537597, -0.998241, 14.74335], [4.951441, 1.372729, 14.162737], [3.543335, 3.711844, 13.48849], [4.955888, 6.047265, 12.807528], [3.549948, -0.052948, 12.135222], [4.960078, 2.2861, 11.501812], [3.556182, 4.649269, 10.82469], [4.965788, 6.989732, 10.14197], [3.556329, 0.857426, 9.4755], [4.970641, 3.224063, 8.890469], [3.566166, 5.586963, 8.119515], [4.983849, 7.887095, 7.438393], [3.560601, 1.798146, 6.899699], [5.051337, 4.112017, 6.258996], [6.357529, 6.551772, 17.377562], [7.763221, 0.382742, 16.735908], [6.338524, 1.78146, 18.669603], [7.746081, 4.222254, 18.45411], [6.302777, -2.271495, 19.980369], [7.726263, 0.155745, 20.42913], [6.285536, 2.667162, 21.181554], [7.706549, 4.898971, 21.930832], [6.304281, 0.780357, 0.355452], [7.709781, 3.159191, 0.889025], [6.2765, 5.491461, 1.778805], [7.694126, 7.803683, 2.407322], [6.339772, 1.792785, 2.873948], [7.664802, 4.101312, 3.640636], [6.472281, 6.533292, 5.330008], [7.757404, 0.541911, 4.921512], [6.356013, 2.832634, 16.157595], [7.770432, 5.123509, 15.490087], [6.360111, -0.998737, 14.740342], [7.774121, 1.370946, 14.161458], [6.365489, 3.710979, 13.490329], [7.78109, 6.046085, 12.811426], [6.368669, -0.051911, 12.135626], [7.783437, 2.287091, 11.507429], [6.374281, 4.64847, 10.83624], [7.791791, 6.99369, 10.16482], [6.380611, 0.857267, 9.475762], [7.794725, 3.228013, 8.910798], [6.40919, 5.589982, 8.16031], [7.80869, 7.875816, 7.468808], [6.403741, 1.850569, 6.909808], [7.845956, 4.185887, 6.265148]]}, "relaxed_by_dft_angstrom": {"symbols": ["Al", "Al", "Al", "Al", "Al", "Al", "Al", "Al", "Al", "Al", "Al", "Al", "Al", "Al", "Al", "Al", "Al", "Al", "Al", "Al", "Al", "Al", "Al", "Al", "Al", "Al", "Al", "Al", "Al", "Al", "Al", "Al", "Al", "Al", "Al", "Al", "Al", "Al", "Al", "Al", "Al", "Al", "Al", "Al", "Al", "Al", "Ca", "Al", "Al", "Al", "Al", "Al", "Al", "Al", "Al", "Al", "Al", "Al", "Al", "Al", "Al", "Al", "Al", "Al", "Al", "Al", "Al", "Al", "Al", "Al", "Al", "Al", "Al", "Al", "Al", "Al", "Al", "Al", "Al", "Al", "Al", "Al", "Al", "Al", "Al", "Al", "Al", "Al", "Al", "Al", "Al", "Al", "Al", "Al", "Al", "Al"], "cell": [[8.470856, 0.0, 0.0], [0.0, 8.470856, 0.0], [0.0, -1.976533, 22.169873]], "positions": [[0.710804, 6.553381, 17.36892], [2.118492, 0.397007, 16.786067], [0.692705, 1.779757, 18.688235], [2.10174, 4.215142, 18.361932], [0.660764, -2.273232, 19.978107], [2.079749, 0.14189, 20.455708], [0.649305, 2.66987, 21.183466], [2.061087, 4.914413, 21.9396], [0.652151, 0.794082, 0.392692], [2.063852, 3.180331, 0.916708], [0.641396, 5.519935, 1.76779], [2.057993, 7.837219, 2.419737], [0.642492, 1.792671, 2.939241], [2.019305, 4.029178, 3.613403], [0.551917, 6.445353, 4.556353], [2.026128, 0.532899, 4.932851], [0.707189, 2.815033, 16.16539], [2.125788, 5.101053, 15.494958], [0.715297, -0.996067, 14.762185], [2.129402, 1.361747, 14.16809], [0.719752, 3.708592, 13.486868], [2.136141, 6.051179, 12.822147], [0.726522, -0.056541, 12.144534], [2.141681, 2.280513, 11.508905], [0.731472, 4.652293, 10.837818], [2.151063, 6.992054, 10.156222], [0.738202, 0.870489, 9.492344], [2.149359, 3.235438, 8.903197], [0.750399, 5.600534, 8.165881], [2.13939, 7.894942, 7.462522], [0.70583, 1.835478, 6.896496], [2.098803, 4.098791, 6.283233], [3.53765, 6.552566, 17.368536], [4.940596, 0.397362, 16.785728], [3.51359, 1.780591, 18.684946], [4.927745, 4.213129, 18.356575], [3.476549, -2.283059, 19.978368], [4.897787, 0.134986, 20.444336], [3.467222, 2.67866, 21.183572], [4.880053, 4.915005, 21.924262], [3.473533, 0.797663, 0.393947], [4.880898, 3.171187, 0.900596], [3.471192, 5.510207, 1.77429], [4.898507, 7.845695, 2.399232], [3.480033, 1.752233, 2.952235], [4.91732, 3.992567, 3.587782], [3.524879, 6.383795, 4.905387], [5.010539, 0.543554, 4.926261], [3.532287, 2.814099, 16.163567], [4.94912, 5.101658, 15.49116], [3.538938, -0.991892, 14.758977], [4.953352, 1.3638, 14.166636], [3.544931, 3.709772, 13.485196], [4.956786, 6.053632, 12.822434], [3.550568, -0.0572, 12.133475], [4.95969, 2.281191, 11.502578], [3.555774, 4.655357, 10.829831], [4.967282, 6.989738, 10.144576], [3.557731, 0.867059, 9.467642], [4.967933, 3.242487, 8.887029], [3.564008, 5.589975, 8.121562], [4.970186, 7.898389, 7.458202], [3.550991, 1.817428, 6.870038], [5.02889, 4.117456, 6.255149], [6.361737, 6.552562, 17.363652], [7.765117, 0.398158, 16.779409], [6.336468, 1.778512, 18.687742], [7.751991, 4.214606, 18.390522], [6.298727, -2.278903, 19.968557], [7.725363, 0.145425, 20.458068], [6.285361, 2.671636, 21.183194], [7.708866, 4.912203, 21.916847], [6.298515, 0.798893, 0.369545], [7.710342, 3.177771, 0.902876], [6.273093, 5.519753, 1.757227], [7.692045, 7.812165, 2.403196], [6.332635, 1.769683, 2.924242], [7.674637, 4.082305, 3.603825], [6.475928, 6.508632, 5.372989], [7.757376, 0.486212, 4.932652], [6.356526, 2.815889, 16.166212], [7.772429, 5.09954, 15.497575], [6.362085, -0.993412, 14.75923], [7.775642, 1.36245, 14.163901], [6.368439, 3.709855, 13.48614], [7.781876, 6.052516, 12.827977], [6.371908, -0.056491, 12.136024], [7.785573, 2.283498, 11.499145], [6.375036, 4.650917, 10.837368], [7.792021, 6.985004, 10.174157], [6.38011, 0.866288, 9.473204], [7.792541, 3.238574, 8.899989], [6.39254, 5.598222, 8.159942], [7.813674, 7.883931, 7.490054], [6.394682, 1.855178, 6.885359], [7.828905, 4.185983, 6.258632]]}}, {"cell": "Σ9(221) tilt boundary with one Ca", "site": "in place of one Al, with the grains slid, 15 neighbours at 2.97–3.55 Å and the next at 4.34", "energy_from_the_grain_eV": -1.168, "k_mesh": [6, 6, 2], "energy_eV": -53155.71348551216, "stress_GPa": [[-0.1717, -0.0, -0.0], [-0.0, -0.5087, -0.0727], [-0.0, -0.0727, -1.47]], "total_site_moment_bohr_magnetons": 0.0, "start_made_by": "relaxation in the learned potential PET-OMat", "start_angstrom": {"symbols": ["Al", "Al", "Al", "Al", "Al", "Al", "Al", "Al", "Al", "Al", "Al", "Al", "Al", "Al", "Al", "Al", "Al", "Al", "Al", "Al", "Al", "Al", "Al", "Al", "Al", "Al", "Al", "Al", "Al", "Al", "Al", "Al", "Al", "Al", "Al", "Al", "Al", "Al", "Al", "Al", "Al", "Al", "Al", "Al", "Al", "Al", "Al", "Al", "Al", "Al", "Al", "Al", "Al", "Al", "Al", "Al", "Al", "Al", "Al", "Al", "Al", "Al", "Al", "Al", "Al", "Al", "Al", "Al", "Al", "Al", "Al", "Al", "Al", "Al", "Al", "Al", "Al", "Ca", "Al", "Al", "Al", "Al", "Al", "Al", "Al", "Al", "Al", "Al", "Al", "Al", "Al", "Al", "Al", "Al", "Al", "Al"], "cell": [[8.470856, 0.0, 0.0], [0.0, 8.470856, 0.0], [0.0, -1.976533, 22.169873]], "positions": [[0.69825, 6.721568, 17.449101], [2.108152, 0.511633, 16.74238], [0.695792, 1.849093, 18.683636], [2.10624, 4.258269, 18.256894], [0.690577, -2.522796, 19.974221], [2.104667, -0.064072, 20.234638], [0.683906, 2.294205, 21.273954], [2.097826, 4.571687, 21.882227], [0.68425, 0.515538, 0.285369], [2.120776, 2.820796, 0.916187], [0.707777, 5.111061, 1.816389], [2.149133, 7.578592, 2.221258], [0.711194, 1.414081, 2.866176], [2.207011, 3.661095, 3.688732], [1.108597, 6.243644, 4.326159], [2.118276, 0.318002, 4.937403], [0.697527, 2.926194, 16.130069], [2.109546, 5.272527, 15.522056], [0.699143, -0.8696, 14.776052], [2.11243, 1.509658, 14.164875], [0.699358, 3.854089, 13.528592], [2.111244, 6.193139, 12.841374], [0.707842, 0.125852, 12.184108], [2.122065, 2.466385, 11.512972], [0.700614, 4.770021, 10.890615], [2.136676, 7.180812, 10.23827], [0.717327, 1.083668, 9.543348], [2.116671, 3.367981, 8.816478], [0.728639, 5.784229, 8.404325], [2.122606, 8.080465, 7.568574], [0.702105, 1.896724, 6.794706], [1.807487, 4.415835, 6.265322], [3.521543, 6.724313, 17.442035], [4.934933, 0.511633, 16.74238], [3.521543, 1.846674, 18.677901], [4.936846, 4.258269, 18.256894], [3.521543, -2.538073, 19.948668], [4.938418, -0.064072, 20.234638], [3.521543, 2.321301, 21.259006], [4.94526, 4.571687, 21.882227], [3.521543, 0.530401, 0.204999], [4.922309, 2.820796, 0.916187], [3.521543, 5.192482, 1.810124], [4.893953, 7.578592, 2.221258], [3.521543, 1.410467, 2.839848], [4.836075, 3.661095, 3.688732], [3.521543, 6.498314, 5.564286], [4.92481, 0.318002, 4.937403], [3.521543, 2.930116, 16.128483], [4.933539, 5.272527, 15.522056], [3.521543, -0.867602, 14.776033], [4.930655, 1.509658, 14.164875], [3.521543, 3.871528, 13.51792], [4.931841, 6.193139, 12.841374], [3.521543, 0.127582, 12.176812], [4.921021, 2.466385, 11.512972], [3.521543, 4.793526, 10.822359], [4.90641, 7.180812, 10.23827], [3.521543, 1.060699, 9.464069], [4.926415, 3.367981, 8.816478], [3.521543, 5.709075, 8.163836], [4.92048, 8.080465, 7.568574], [3.521543, 2.099111, 6.656222], [5.235599, 4.415835, 6.265322], [6.344835, 6.721568, 17.449101], [7.756971, 0.512237, 16.74322], [6.347294, 1.849093, 18.683636], [7.756971, 4.262968, 18.257901], [6.352509, -2.522796, 19.974221], [7.756971, -0.056171, 20.267146], [6.359179, 2.294205, 21.273954], [7.756971, 4.586393, 21.928841], [6.358836, 0.515538, 0.285369], [7.756971, 2.850471, 1.041828], [6.335308, 5.111061, 1.816389], [7.756971, 7.466529, 2.348608], [6.331891, 1.414081, 2.866176], [7.756971, 3.619139, 4.447437], [5.934488, 6.243644, 4.326159], [7.756971, 0.113068, 4.960652], [6.345558, 2.926194, 16.130069], [7.756971, 5.270235, 15.525939], [6.343943, -0.8696, 14.776052], [7.756971, 1.505202, 14.156352], [6.343727, 3.854089, 13.528592], [7.756971, 6.18475, 12.86099], [6.335243, 0.125852, 12.184108], [7.756971, 2.468173, 11.492706], [6.342472, 4.770021, 10.890615], [7.756971, 7.18848, 10.305413], [6.325759, 1.083668, 9.543348], [7.756971, 3.402428, 8.754586], [6.314446, 5.784229, 8.404325], [7.756971, 8.138209, 7.708486], [6.34098, 1.896724, 6.794706], [7.756971, 5.999266, 6.17943]]}, "relaxed_by_dft_angstrom": {"symbols": ["Al", "Al", "Al", "Al", "Al", "Al", "Al", "Al", "Al", "Al", "Al", "Al", "Al", "Al", "Al", "Al", "Al", "Al", "Al", "Al", "Al", "Al", "Al", "Al", "Al", "Al", "Al", "Al", "Al", "Al", "Al", "Al", "Al", "Al", "Al", "Al", "Al", "Al", "Al", "Al", "Al", "Al", "Al", "Al", "Al", "Al", "Al", "Al", "Al", "Al", "Al", "Al", "Al", "Al", "Al", "Al", "Al", "Al", "Al", "Al", "Al", "Al", "Al", "Al", "Al", "Al", "Al", "Al", "Al", "Al", "Al", "Al", "Al", "Al", "Al", "Al", "Al", "Ca", "Al", "Al", "Al", "Al", "Al", "Al", "Al", "Al", "Al", "Al", "Al", "Al", "Al", "Al", "Al", "Al", "Al", "Al"], "cell": [[8.470856, 0.0, 0.0], [0.0, 8.470856, 0.0], [0.0, -1.976533, 22.169873]], "positions": [[0.698621, 6.731357, 17.443064], [2.109423, 0.532712, 16.79805], [0.695573, 1.898317, 18.697567], [2.104314, 4.288102, 18.199453], [0.687146, -2.536267, 19.966309], [2.101833, -0.087188, 20.213242], [0.686997, 2.304983, 21.288157], [2.099342, 4.582762, 21.873417], [0.68118, 0.527468, 0.282972], [2.110698, 2.820918, 0.893575], [0.699565, 5.138531, 1.815379], [2.139833, 7.59435, 2.220804], [0.710487, 1.412265, 2.880799], [2.201519, 3.656073, 3.614329], [1.165814, 6.231951, 4.29168], [2.115741, 0.34045, 4.944703], [0.698162, 2.924259, 16.133692], [2.109748, 5.261823, 15.516692], [0.699678, -0.859057, 14.794762], [2.112932, 1.500559, 14.173559], [0.699031, 3.851419, 13.515148], [2.109442, 6.196916, 12.849286], [0.702373, 0.102998, 12.186037], [2.115824, 2.447238, 11.524031], [0.698988, 4.778977, 10.884736], [2.120527, 7.154956, 10.225201], [0.710732, 1.059903, 9.554046], [2.109203, 3.366222, 8.858049], [0.714216, 5.739719, 8.327873], [2.108193, 8.062539, 7.576452], [0.697692, 1.918795, 6.832239], [1.957665, 4.348968, 6.241019], [3.521543, 6.727707, 17.429061], [4.933662, 0.532712, 16.79805], [3.521543, 1.898883, 18.688716], [4.938771, 4.288102, 18.199453], [3.521543, -2.547918, 19.940006], [4.941253, -0.087188, 20.213242], [3.521543, 2.314113, 21.264057], [4.943744, 4.582762, 21.873417], [3.521543, 0.537507, 0.205053], [4.932388, 2.820918, 0.893575], [3.521543, 5.211473, 1.769822], [4.903253, 7.59435, 2.220804], [3.521543, 1.398534, 2.856863], [4.841566, 3.656073, 3.614329], [3.521543, 6.55775, 5.600515], [4.927344, 0.34045, 4.944703], [3.521543, 2.927018, 16.133173], [4.933338, 5.261823, 15.516692], [3.521543, -0.855489, 14.788194], [4.930154, 1.500559, 14.173559], [3.521543, 3.863897, 13.511084], [4.933644, 6.196916, 12.849286], [3.521543, 0.10265, 12.171961], [4.927262, 2.447238, 11.524031], [3.521543, 4.788553, 10.849956], [4.922558, 7.154956, 10.225201], [3.521543, 1.036865, 9.496213], [4.933882, 3.366222, 8.858049], [3.521543, 5.711427, 8.207077], [4.934892, 8.062539, 7.576452], [3.521543, 2.017357, 6.794501], [5.085421, 4.348968, 6.241019], [6.344464, 6.731357, 17.443064], [7.756971, 0.534537, 16.797726], [6.347513, 1.898317, 18.697567], [7.756971, 4.291468, 18.203253], [6.35594, -2.536267, 19.966309], [7.756971, -0.071107, 20.257257], [6.356089, 2.304983, 21.288157], [7.756971, 4.596453, 21.931876], [6.361905, 0.527468, 0.282972], [7.756971, 2.855597, 1.006596], [6.34352, 5.138531, 1.815379], [7.756971, 7.485067, 2.374901], [6.332599, 1.412265, 2.880799], [7.756971, 3.613256, 4.472997], [5.877271, 6.231951, 4.29168], [7.756971, 0.155477, 4.962275], [6.344923, 2.924259, 16.133692], [7.756971, 5.261001, 15.522806], [6.343407, -0.859057, 14.794762], [7.756971, 1.496875, 14.17015], [6.344055, 3.851419, 13.515148], [7.756971, 6.190123, 12.865123], [6.340712, 0.102998, 12.186037], [7.756971, 2.452923, 11.514921], [6.344097, 4.778977, 10.884736], [7.756971, 7.159241, 10.273904], [6.332354, 1.059903, 9.554046], [7.756971, 3.384557, 8.806059], [6.32887, 5.739719, 8.327873], [7.756971, 8.130325, 7.698195], [6.345394, 1.918795, 6.832239], [7.756971, 6.089879, 6.108122]]}}, {"cell": "Σ9(221) tilt boundary with one Ca", "site": "in place of one Al, 0.8 Å from site 3, with like sites only 2.82 Å apart, 15 neighbours at 2.96–3.54 Å and the next at 4.35", "energy_from_the_grain_eV": -1.053, "k_mesh": [6, 6, 2], "energy_eV": -53155.59187856366, "stress_GPa": [[-0.2185, -0.0, -0.0], [-0.0, -0.457, -0.0915], [-0.0, -0.0915, -1.5225]], "total_site_moment_bohr_magnetons": 0.0, "start_made_by": "relaxation in the learned potential PET-OMat", "start_angstrom": {"symbols": ["Al", "Al", "Al", "Al", "Al", "Al", "Al", "Al", "Al", "Al", "Al", "Al", "Al", "Al", "Al", "Al", "Al", "Al", "Al", "Al", "Al", "Al", "Al", "Al", "Al", "Al", "Al", "Al", "Al", "Al", "Al", "Ca", "Al", "Al", "Al", "Al", "Al", "Al", "Al", "Al", "Al", "Al", "Al", "Al", "Al", "Al", "Al", "Al", "Al", "Al", "Al", "Al", "Al", "Al", "Al", "Al", "Al", "Al", "Al", "Al", "Al", "Al", "Al", "Al", "Al", "Al", "Al", "Al", "Al", "Al", "Al", "Al", "Al", "Al", "Al", "Al", "Al", "Al", "Al", "Al", "Al", "Al", "Al", "Al", "Al", "Al", "Al", "Al", "Al", "Al", "Al", "Al", "Al", "Al", "Al", "Al"], "cell": [[8.470856, 0.0, 0.0], [0.0, 8.470856, 0.0], [0.0, -1.976533, 22.169873]], "positions": [[0.696956, 6.175468, 17.339471], [2.109735, 0.125546, 16.895223], [0.699098, 1.908923, 18.587457], [2.109735, 4.354091, 18.982007], [0.690102, -1.611383, 19.872786], [2.109735, 0.658012, 20.595335], [0.693201, 3.015858, 21.089997], [2.109735, 5.374372, 21.671424], [0.677341, 1.233033, 0.358657], [2.109735, 3.592643, 1.106995], [0.656502, 5.946974, 1.422508], [2.109735, 8.261909, 2.141228], [0.693468, 2.080185, 3.045747], [2.109735, 6.141188, 3.665442], [0.310764, 6.368265, 5.624522], [2.109735, 0.241019, 4.865972], [0.697992, 2.524817, 16.03011], [2.109735, 4.817888, 15.426767], [0.698089, -1.253227, 14.796302], [2.109735, 1.063138, 14.139926], [0.701832, 3.429364, 13.412872], [2.109735, 5.782617, 12.815441], [0.703015, -0.348187, 12.146577], [2.109735, 2.013976, 11.474327], [0.707262, 4.378313, 10.799932], [2.109735, 6.704326, 10.133215], [0.70965, 0.596735, 9.526112], [2.109735, 2.993808, 8.786618], [0.682778, 5.273877, 8.085575], [2.109735, 7.59786, 7.487474], [0.682079, 1.512157, 6.951274], [2.109735, 3.728252, 5.434737], [3.522513, 6.175468, 17.339471], [4.937354, 0.128149, 16.915126], [3.520371, 1.908923, 18.587457], [4.932029, 4.372686, 19.012132], [3.529367, -1.611383, 19.872786], [4.945133, 0.648075, 20.56211], [3.526269, 3.015858, 21.089997], [4.9607, 5.375589, 21.731277], [3.542128, 1.233033, 0.358657], [4.939774, 3.548811, 1.029923], [3.562967, 5.946974, 1.422508], [4.949032, 8.211007, 2.277279], [3.526001, 2.080185, 3.045747], [4.612841, 4.596479, 3.597295], [3.908705, 6.368265, 5.624522], [4.939646, 0.44677, 4.886145], [3.521477, 2.524817, 16.03011], [4.932702, 4.815592, 15.424974], [3.52138, -1.253227, 14.796302], [4.932541, 1.056633, 14.15182], [3.517637, 3.429364, 13.412872], [4.929917, 5.778457, 12.816938], [3.516454, -0.348187, 12.146577], [4.923894, 2.006882, 11.509639], [3.512208, 4.378313, 10.799932], [4.922736, 6.700504, 10.163344], [3.509819, 0.596735, 9.526112], [4.938994, 2.963677, 8.893878], [3.536691, 5.273877, 8.085575], [4.980681, 7.704049, 7.596867], [3.53739, 1.512157, 6.951274], [5.032642, 3.788364, 6.171919], [6.345163, 6.173842, 17.336162], [7.752971, 0.128149, 16.915126], [6.345163, 1.947758, 18.606303], [7.758296, 4.372686, 19.012132], [6.345163, -1.61346, 19.875067], [7.745192, 0.648075, 20.56211], [6.345163, 3.02678, 21.178887], [7.729625, 5.375589, 21.731277], [6.345163, 1.211603, 0.433261], [7.750551, 3.548811, 1.029923], [6.345163, 5.852401, 1.69195], [7.741293, 8.211007, 2.277279], [6.345163, 2.299894, 3.195798], [8.077485, 4.596479, 3.597295], [6.345163, 6.620952, 4.415329], [7.75068, 0.44677, 4.886145], [6.345163, 2.521682, 16.033556], [7.757623, 4.815592, 15.424974], [6.345163, -1.257795, 14.798713], [7.757784, 1.056633, 14.15182], [6.345163, 3.428107, 13.41594], [7.760408, 5.778457, 12.816938], [6.345163, -0.352516, 12.166063], [7.766431, 2.006882, 11.509639], [6.345163, 4.388829, 10.809057], [7.767589, 6.700504, 10.163344], [6.345163, 0.612938, 9.596048], [7.751331, 2.963677, 8.893878], [6.345163, 5.325619, 8.104192], [7.709644, 7.704049, 7.596867], [6.345163, 1.518896, 6.965347], [7.657684, 3.788364, 6.171919]]}, "relaxed_by_dft_angstrom": {"symbols": ["Al", "Al", "Al", "Al", "Al", "Al", "Al", "Al", "Al", "Al", "Al", "Al", "Al", "Al", "Al", "Al", "Al", "Al", "Al", "Al", "Al", "Al", "Al", "Al", "Al", "Al", "Al", "Al", "Al", "Al", "Al", "Ca", "Al", "Al", "Al", "Al", "Al", "Al", "Al", "Al", "Al", "Al", "Al", "Al", "Al", "Al", "Al", "Al", "Al", "Al", "Al", "Al", "Al", "Al", "Al", "Al", "Al", "Al", "Al", "Al", "Al", "Al", "Al", "Al", "Al", "Al", "Al", "Al", "Al", "Al", "Al", "Al", "Al", "Al", "Al", "Al", "Al", "Al", "Al", "Al", "Al", "Al", "Al", "Al", "Al", "Al", "Al", "Al", "Al", "Al", "Al", "Al", "Al", "Al", "Al", "Al"], "cell": [[8.470856, 0.0, 0.0], [0.0, 8.470856, 0.0], [0.0, -1.976533, 22.169873]], "positions": [[0.699395, 6.179966, 17.334243], [2.109735, 0.128212, 16.913288], [0.697164, 1.929317, 18.594094], [2.109735, 4.369356, 18.981226], [0.694322, -1.631483, 19.876862], [2.109735, 0.642257, 20.566341], [0.696455, 3.010849, 21.107616], [2.109735, 5.359095, 21.696017], [0.686151, 1.219961, 0.361267], [2.109735, 3.565712, 1.069263], [0.67227, 5.926986, 1.471865], [2.109735, 8.257862, 2.165278], [0.70054, 2.064842, 3.054221], [2.109735, 6.146059, 3.681295], [0.295881, 6.371445, 5.563823], [2.109735, 0.248662, 4.882371], [0.700007, 2.529858, 16.032077], [2.109735, 4.822206, 15.426726], [0.697667, -1.248316, 14.797208], [2.109735, 1.065406, 14.150546], [0.702105, 3.431559, 13.417338], [2.109735, 5.78355, 12.814649], [0.70352, -0.345513, 12.150457], [2.109735, 2.014557, 11.482761], [0.706124, 4.384235, 10.800344], [2.109735, 6.713142, 10.13324], [0.710167, 0.605587, 9.515416], [2.109735, 2.995861, 8.803638], [0.694617, 5.288646, 8.0897], [2.109735, 7.609604, 7.476161], [0.679229, 1.536423, 6.947269], [2.109735, 3.743924, 5.417111], [3.520074, 6.179966, 17.334243], [4.934437, 0.132519, 16.920929], [3.522305, 1.929317, 18.594094], [4.932604, 4.382689, 19.007439], [3.525148, -1.631483, 19.876862], [4.940003, 0.632947, 20.545777], [3.523015, 3.010849, 21.107616], [4.949269, 5.350941, 21.742571], [3.533318, 1.219961, 0.361267], [4.931302, 3.539701, 1.001044], [3.5472, 5.926986, 1.471865], [4.936929, 8.205226, 2.279684], [3.51893, 2.064842, 3.054221], [4.705813, 4.533874, 3.598998], [3.923588, 6.371445, 5.563823], [4.939286, 0.452814, 4.898163], [3.519463, 2.529858, 16.032077], [4.932981, 4.820668, 15.431298], [3.521803, -1.248316, 14.797208], [4.931962, 1.061044, 14.1597], [3.517364, 3.431559, 13.417338], [4.931748, 5.781852, 12.821387], [3.51595, -0.345513, 12.150457], [4.927466, 2.005944, 11.511893], [3.513346, 4.384235, 10.800344], [4.92349, 6.712261, 10.170319], [3.509302, 0.605587, 9.515416], [4.932379, 2.966506, 8.906625], [3.524852, 5.288646, 8.0897], [4.97334, 7.705113, 7.591345], [3.540241, 1.536423, 6.947269], [5.028425, 3.820711, 6.220074], [6.345163, 6.182061, 17.340129], [7.755888, 0.132519, 16.920929], [6.345163, 1.958408, 18.603655], [7.757721, 4.382689, 19.007439], [6.345163, -1.637906, 19.892028], [7.750322, 0.632947, 20.545777], [6.345163, 3.01574, 21.160731], [7.741057, 5.350941, 21.742571], [6.345163, 1.19889, 0.415774], [7.759024, 3.539701, 1.001044], [6.345163, 5.875159, 1.647651], [7.753396, 8.205226, 2.279684], [6.345163, 2.224175, 3.121296], [7.984512, 4.533874, 3.598998], [6.345163, 6.662449, 4.293154], [7.75104, 0.452814, 4.898163], [6.345163, 2.528451, 16.036745], [7.757344, 4.820668, 15.431298], [6.345163, -1.255148, 14.801508], [7.758364, 1.061044, 14.1597], [6.345163, 3.429734, 13.423685], [7.758578, 5.781852, 12.821387], [6.345163, -0.348347, 12.166602], [7.762859, 2.005944, 11.511893], [6.345163, 4.387612, 10.822166], [7.766835, 6.712261, 10.170319], [6.345163, 0.615939, 9.576914], [7.757946, 2.966506, 8.906625], [6.345163, 5.336211, 8.140447], [7.716986, 7.705113, 7.591345], [6.345163, 1.544727, 6.960446], [7.6619, 3.820711, 6.220074]]}}, {"cell": "clean Σ5(100) twist boundary", "dft_version": "0.2.0", "k_mesh": [6, 6, 3], "energy_eV": -54036.166328164334, "stress_GPa": [[-0.0822, -0.0, -0.0], [-0.0, -0.0822, -0.0], [-0.0, -0.0, 0.0607]], "total_site_moment_bohr_magnetons": 0.0, "start_made_by": "relaxation in the learned potential PET-OMat", "start_angstrom": {"symbols": ["Al", "Al", "Al", "Al", "Al", "Al", "Al", "Al", "Al", "Al", "Al", "Al", "Al", "Al", "Al", "Al", "Al", "Al", "Al", "Al", "Al", "Al", "Al", "Al", "Al", "Al", "Al", "Al", "Al", "Al", "Al", "Al", "Al", "Al", "Al", "Al", "Al", "Al", "Al", "Al", "Al", "Al", "Al", "Al", "Al", "Al", "Al", "Al", "Al", "Al", "Al", "Al", "Al", "Al", "Al", "Al", "Al", "Al", "Al", "Al", "Al", "Al", "Al", "Al", "Al", "Al", "Al", "Al", "Al", "Al", "Al", "Al", "Al", "Al", "Al", "Al", "Al", "Al", "Al", "Al", "Al", "Al", "Al", "Al", "Al", "Al", "Al", "Al", "Al", "Al", "Al", "Al", "Al", "Al", "Al", "Al", "Al", "Al", "Al", "Al"], "cell": [[8.470856, -2.823619, 0.0], [2.823619, 8.470856, 0.0], [0.0, 0.0, 20.58118]], "positions": [[8.517348, 2.844556, 16.66995], [2.781932, 2.82742, 16.66995], [2.834589, 5.615518, 16.66995], [8.473259, -2.81125, 16.311256], [8.464691, 0.056458, 16.66995], [9.920621, 4.264508, 18.564726], [4.254542, 4.212245, 18.564726], [7.044739, 1.459731, 18.564726], [1.37866, 1.407468, 18.564726], [9.885069, 1.424179, 18.669781], [8.473259, -2.81125, 0.010575], [8.441166, 0.01329, 0.010575], [8.47418, 2.868081, 0.010575], [2.8251, 2.803895, 0.010575], [2.858114, 5.658686, 0.010575], [1.37866, 1.407468, 2.037605], [9.885069, 1.424179, 1.93255], [9.920621, 4.264508, 2.037605], [4.254542, 4.212245, 2.037605], [7.044739, 1.459731, 2.037605], [2.781932, 2.82742, 3.932381], [2.834589, 5.615518, 3.932381], [5.64964, 2.835988, 4.291075], [8.464691, 0.056458, 3.932381], [8.517348, 2.844556, 3.932381], [3.141691, 6.536823, 14.222971], [8.15759, -0.864847, 14.222971], [7.596043, 3.151658, 14.222971], [9.885069, 1.424179, 14.581665], [3.703238, 2.520319, 14.222971], [7.943236, 1.160232, 12.328196], [1.678159, 2.305965, 12.328196], [9.621122, 3.366012, 12.328196], [3.356045, 4.511744, 12.328196], [5.64964, 2.835988, 12.22314], [9.885069, 1.424179, 10.301166], [3.654588, 2.527399, 10.301166], [3.13461, 6.488174, 10.301166], [8.16467, -0.816198, 10.301166], [7.644692, 3.144577, 10.301166], [3.356045, 4.511744, 8.274135], [8.473259, -2.81125, 8.379191], [7.943236, 1.160232, 8.274135], [1.678159, 2.305965, 8.274135], [9.621122, 3.366012, 8.274135], [8.15759, -0.864847, 6.37936], [7.596043, 3.151658, 6.37936], [9.885069, 1.424179, 6.020666], [3.703238, 2.520319, 6.37936], [3.141691, 6.536823, 6.37936], [2.870111, 0.020937, 16.66995], [8.42917, 5.651039, 16.66995], [5.658208, -0.03172, 16.66995], [5.64964, 2.835988, 16.311256], [5.641073, 5.703696, 16.66995], [4.273384, 1.44089, 18.564726], [7.078161, -1.434993, 18.564726], [4.22112, 7.106969, 18.564726], [7.025897, 4.231086, 18.564726], [4.237831, -1.39944, 18.669781], [5.64964, 2.835988, 0.010575], [5.617548, 5.660528, 0.010575], [2.826943, 0.044462, 0.010575], [8.472338, 5.627514, 0.010575], [5.681733, 0.011448, 0.010575], [7.025897, 4.231086, 2.037605], [4.237831, -1.39944, 1.93255], [4.273384, 1.44089, 2.037605], [7.078161, -1.434993, 2.037605], [4.22112, 7.106969, 2.037605], [8.42917, 5.651039, 3.932381], [5.658208, -0.03172, 3.932381], [0.002403, 0.012369, 4.291075], [5.641073, 5.703696, 3.932381], [2.870111, 0.020937, 3.932381], [5.96531, 0.889586, 14.222971], [5.333971, 4.782391, 14.222971], [1.948805, 0.328039, 14.222971], [4.237831, -1.39944, 14.581665], [9.350475, 5.343937, 14.222971], [5.119617, 6.80747, 12.328196], [7.325396, 5.129583, 12.328196], [3.973885, 0.542393, 12.328196], [6.179664, -1.135494, 12.328196], [0.002403, 0.012369, 12.22314], [4.237831, -1.39944, 10.301166], [9.301826, 5.351018, 10.301166], [5.958229, 0.840936, 10.301166], [5.341052, 4.83104, 10.301166], [1.997455, 0.320958, 10.301166], [6.179664, -1.135494, 8.274135], [5.64964, 2.835988, 8.379191], [5.119617, 6.80747, 8.274135], [7.325396, 5.129583, 8.274135], [3.973885, 0.542393, 8.274135], [5.333971, 4.782391, 6.37936], [1.948805, 0.328039, 6.37936], [4.237831, -1.39944, 6.020666], [9.350475, 5.343937, 6.37936], [5.96531, 0.889586, 6.37936]]}, "relaxed_by_dft_angstrom": {"symbols": ["Al", "Al", "Al", "Al", "Al", "Al", "Al", "Al", "Al", "Al", "Al", "Al", "Al", "Al", "Al", "Al", "Al", "Al", "Al", "Al", "Al", "Al", "Al", "Al", "Al", "Al", "Al", "Al", "Al", "Al", "Al", "Al", "Al", "Al", "Al", "Al", "Al", "Al", "Al", "Al", "Al", "Al", "Al", "Al", "Al", "Al", "Al", "Al", "Al", "Al", "Al", "Al", "Al", "Al", "Al", "Al", "Al", "Al", "Al", "Al", "Al", "Al", "Al", "Al", "Al", "Al", "Al", "Al", "Al", "Al", "Al", "Al", "Al", "Al", "Al", "Al", "Al", "Al", "Al", "Al", "Al", "Al", "Al", "Al", "Al", "Al", "Al", "Al", "Al", "Al", "Al", "Al", "Al", "Al", "Al", "Al", "Al", "Al", "Al", "Al"], "cell": [[8.470856, -2.823619, 0.0], [2.823619, 8.470856, 0.0], [0.0, 0.0, 20.58118]], "positions": [[8.516892, 2.835387, 16.662314], [2.782389, 2.836589, 16.662314], [2.825421, 5.615974, 16.662314], [8.473259, -2.811249, 16.359196], [8.47386, 0.056002, 16.662314], [9.909725, 4.260943, 18.573908], [4.250977, 4.223141, 18.573908], [7.048304, 1.448835, 18.573908], [1.389556, 1.411033, 18.573908], [9.885068, 1.424179, 18.658242], [8.473259, -2.811249, 0.010576], [8.453695, 0.012795, 0.010576], [8.473685, 2.855552, 0.010576], [2.825596, 2.816424, 0.010576], [2.845586, 5.659181, 0.010576], [1.389556, 1.411033, 2.028423], [9.885068, 1.424179, 1.944089], [9.909725, 4.260943, 2.028423], [4.250977, 4.223141, 2.028423], [7.048304, 1.448835, 2.028423], [2.782389, 2.836589, 3.940017], [2.825421, 5.615974, 3.940017], [5.64964, 2.835988, 4.243135], [8.47386, 0.056002, 3.940017], [8.516892, 2.835387, 3.940017], [3.134082, 6.541959, 14.230607], [8.165199, -0.869983, 14.230607], [7.590907, 3.144048, 14.230607], [9.885068, 1.424179, 14.533725], [3.708374, 2.527928, 14.230607], [7.933846, 1.153654, 12.319013], [1.684737, 2.296575, 12.319013], [9.614544, 3.375401, 12.319013], [3.365435, 4.518322, 12.319013], [5.64964, 2.835988, 12.234679], [9.885068, 1.424179, 10.301166], [3.66171, 2.53772, 10.301166], [3.12429, 6.495295, 10.301166], [8.174991, -0.823319, 10.301166], [7.637571, 3.134256, 10.301166], [3.365435, 4.518322, 8.283318], [8.473259, -2.811249, 8.367652], [7.933846, 1.153654, 8.283318], [1.684737, 2.296575, 8.283318], [9.614544, 3.375401, 8.283318], [8.165199, -0.869983, 6.371724], [7.590907, 3.144048, 6.371724], [9.885068, 1.424179, 6.068606], [3.708374, 2.527928, 6.371724], [3.134082, 6.541959, 6.371724], [2.869654, 0.011768, 16.662314], [8.429627, 5.660208, 16.662314], [5.649039, -0.031263, 16.662314], [5.64964, 2.835988, 16.359196], [5.650242, 5.703239, 16.662314], [4.262487, 1.437325, 18.573908], [7.074596, -1.424096, 18.573908], [4.224685, 7.096072, 18.573908], [7.036793, 4.234651, 18.573908], [4.237831, -1.39944, 18.658242], [5.64964, 2.835988, 0.010576], [5.630077, 5.660033, 0.010576], [2.826447, 0.031933, 0.010576], [8.472833, 5.640043, 0.010576], [5.669204, 0.011943, 0.010576], [7.036793, 4.234651, 2.028423], [4.237831, -1.39944, 1.944089], [4.262487, 1.437325, 2.028423], [7.074596, -1.424096, 2.028423], [4.224685, 7.096072, 2.028423], [8.429627, 5.660208, 3.940017], [5.649039, -0.031263, 3.940017], [0.002403, 0.01237, 4.243135], [5.650242, 5.703239, 3.940017], [2.869654, 0.011768, 3.940017], [5.957701, 0.894722, 14.230607], [5.34158, 4.777254, 14.230607], [1.943669, 0.32043, 14.230607], [4.237831, -1.39944, 14.533725], [9.355611, 5.351546, 14.230607], [5.110227, 6.800892, 12.319013], [7.331974, 5.120194, 12.319013], [3.967307, 0.551783, 12.319013], [6.189053, -1.128916, 12.319013], [0.002403, 0.01237, 12.234679], [4.237831, -1.39944, 10.301166], [9.308947, 5.361338, 10.301166], [5.947909, 0.848057, 10.301166], [5.351372, 4.823919, 10.301166], [1.990334, 0.310638, 10.301166], [6.189053, -1.128916, 8.283318], [5.64964, 2.835988, 8.367652], [5.110227, 6.800892, 8.283318], [7.331974, 5.120194, 8.283318], [3.967307, 0.551783, 8.283318], [5.34158, 4.777254, 6.371724], [1.943669, 0.32043, 6.371724], [4.237831, -1.39944, 6.068606], [9.355611, 5.351546, 6.371724], [5.957701, 0.894722, 6.371724]]}}, {"cell": "Σ5(100) twist boundary with one Ca", "site": "in place of one Al, with the grains slid, 12 neighbours at 3.01–3.04 Å and the next at 3.89", "energy_from_the_grain_eV": -0.875, "k_mesh": [6, 6, 3], "energy_eV": -55317.682158962474, "stress_GPa": [[-0.8606, -0.0008, -0.0028], [-0.0008, -0.8626, 0.0009], [-0.0028, 0.0009, -0.8334]], "total_site_moment_bohr_magnetons": 0.0, "start_made_by": "relaxation in the learned potential PET-OMat", "start_angstrom": {"symbols": ["Al", "Al", "Al", "Al", "Al", "Al", "Al", "Al", "Al", "Al", "Al", "Al", "Al", "Al", "Al", "Al", "Al", "Al", "Al", "Al", "Al", "Al", "Al", "Al", "Al", "Al", "Al", "Al", "Al", "Al", "Al", "Al", "Al", "Al", "Al", "Al", "Al", "Al", "Al", "Al", "Al", "Al", "Al", "Al", "Al", "Al", "Ca", "Al", "Al", "Al", "Al", "Al", "Al", "Al", "Al", "Al", "Al", "Al", "Al", "Al", "Al", "Al", "Al", "Al", "Al", "Al", "Al", "Al", "Al", "Al", "Al", "Al", "Al", "Al", "Al", "Al", "Al", "Al", "Al", "Al", "Al", "Al", "Al", "Al", "Al", "Al", "Al", "Al", "Al", "Al", "Al", "Al", "Al", "Al", "Al", "Al", "Al", "Al", "Al", "Al"], "cell": [[8.470856, -2.823619, 0.0], [2.823619, 8.470856, 0.0], [0.0, 0.0, 20.58118]], "positions": [[8.708002, 2.255768, 16.666841], [3.120554, 2.234278, 16.666554], [3.099935, 5.098808, 16.318015], [8.745343, -3.322885, 16.722104], [8.815126, -0.53835, 16.666554], [10.173947, 3.647461, 18.56547], [4.500655, 3.732951, 18.56547], [7.312576, 0.835338, 18.56547], [1.708185, 0.866486, 18.667145], [10.20652, 0.882731, 18.544546], [8.719303, -3.366503, -0.016021], [8.774859, -0.512355, -0.016021], [8.753866, 2.237228, -0.011195], [3.14664, 2.281247, -0.016021], [3.096584, 5.098855, -0.007535], [1.708185, 0.866486, 1.893465], [10.194252, 0.870923, 2.010168], [10.184852, 3.651081, 1.986565], [4.489751, 3.729331, 1.986565], [7.316196, 0.824433, 1.986565], [3.082213, 2.252592, 3.909492], [3.099935, 5.098808, 4.220617], [5.876861, 2.265022, 3.840009], [8.796812, -0.576691, 3.909492], [8.765592, 2.209707, 3.895559], [2.788066, 7.045157, 14.251078], [7.882001, -0.240593, 14.251078], [7.339395, 3.678934, 14.599623], [9.635827, 1.952591, 14.196969], [3.427662, 3.164287, 14.251078], [7.594092, 1.731271, 12.35662], [1.433836, 2.789862, 12.349496], [9.286648, 3.954876, 12.35662], [3.118487, 5.104927, 12.240552], [5.395834, 3.427593, 12.377343], [9.589226, 1.952095, 10.355975], [3.407162, 3.106255, 10.340221], [2.807831, 7.107872, 10.340221], [7.945449, -0.265041, 10.340221], [7.337421, 3.676225, 10.387848], [3.118487, 5.104927, 8.442428], [8.242656, -2.197648, 8.270764], [7.607593, 1.692978, 8.386981], [1.466915, 2.779028, 8.291487], [9.32494, 3.968378, 8.386981], [7.914795, -0.135272, 6.339551], [7.339395, 3.678934, 6.089573], [9.777796, 1.887988, 6.436942], [3.532983, 3.131493, 6.339551], [2.682745, 7.077951, 6.339551], [3.059022, -0.569048, 16.666554], [8.766595, 5.059638, 16.666841], [5.923553, -0.548428, 16.318015], [5.922921, 2.322612, 16.722391], [5.989766, 5.107691, 16.666841], [4.529825, 0.820988, 18.565269], [7.321158, -1.911431, 18.565269], [4.486102, 6.47946, 18.565269], [7.355421, 3.690105, 18.66491], [4.556427, -1.944004, 18.544747], [5.907734, 2.276701, -0.011195], [5.947206, 5.122834, -0.011195], [3.102594, -0.59844, -0.016021], [8.781828, 5.108901, -0.011195], [5.920202, -0.548383, -0.007535], [7.355421, 3.690105, 1.929213], [4.552807, -1.933099, 2.007288], [4.518017, 0.833256, 1.989445], [7.332966, -1.923699, 1.989445], [4.498369, 6.491267, 1.989445], [8.812656, 5.117229, 3.895559], [5.923553, -0.548428, 4.220617], [0.312828, -0.51758, 3.853942], [5.932176, 5.153752, 3.895559], [3.077336, -0.530707, 3.909492], [5.60297, 1.400378, 14.252519], [5.060839, 5.415358, 14.252519], [1.692158, 0.855315, 14.598254], [3.991047, -0.862314, 14.195528], [9.083613, 5.985447, 14.252519], [4.781555, 7.390878, 12.349496], [7.092156, 5.625851, 12.35662], [3.627041, 1.142342, 12.349496], [5.942106, -0.54231, 12.240552], [-0.239034, 0.592891, 12.370219], [3.930307, -0.839839, 10.340221], [9.086082, 5.941554, 10.355975], [5.599767, 1.448952, 10.355975], [5.110148, 5.413881, 10.355975], [1.690185, 0.852607, 10.324806], [5.942106, -0.54231, 8.442428], [5.357542, 3.414092, 8.366258], [4.748476, 7.401712, 8.291487], [7.078655, 5.664143, 8.386981], [3.616207, 1.109263, 8.291487], [4.91887, 5.479961, 6.381392], [1.692158, 0.855315, 6.00853], [3.958253, -0.967634, 6.395101], [9.148215, 6.127417, 6.381392], [5.538368, 1.258409, 6.381392]]}, "relaxed_by_dft_angstrom": {"symbols": ["Al", "Al", "Al", "Al", "Al", "Al", "Al", "Al", "Al", "Al", "Al", "Al", "Al", "Al", "Al", "Al", "Al", "Al", "Al", "Al", "Al", "Al", "Al", "Al", "Al", "Al", "Al", "Al", "Al", "Al", "Al", "Al", "Al", "Al", "Al", "Al", "Al", "Al", "Al", "Al", "Al", "Al", "Al", "Al", "Al", "Al", "Ca", "Al", "Al", "Al", "Al", "Al", "Al", "Al", "Al", "Al", "Al", "Al", "Al", "Al", "Al", "Al", "Al", "Al", "Al", "Al", "Al", "Al", "Al", "Al", "Al", "Al", "Al", "Al", "Al", "Al", "Al", "Al", "Al", "Al", "Al", "Al", "Al", "Al", "Al", "Al", "Al", "Al", "Al", "Al", "Al", "Al", "Al", "Al", "Al", "Al", "Al", "Al", "Al", "Al"], "cell": [[8.470856, -2.823619, 0.0], [2.823619, 8.470856, 0.0], [0.0, 0.0, 20.58118]], "positions": [[8.709785, 2.272958, 16.665238], [3.113454, 2.225962, 16.664792], [3.106871, 5.097086, 16.37147], [8.755614, -3.32641, 16.6674], [8.803346, -0.548803, 16.668272], [10.181223, 3.659012, 18.564246], [4.509379, 3.711417, 18.565347], [7.320602, 0.850524, 18.566401], [1.699568, 0.862161, 18.645477], [10.195247, 0.876942, 18.566708], [8.734681, -3.368022, -0.013153], [8.763084, -0.527442, -0.012599], [8.75661, 2.260838, -0.007535], [3.133048, 2.270305, -0.012826], [3.108966, 5.098341, -0.006727], [1.699268, 0.861722, 1.921091], [10.191673, 0.863996, 1.993529], [10.192613, 3.663711, 1.992723], [4.496298, 3.70635, 1.993243], [7.323459, 0.838556, 1.992518], [3.081103, 2.239528, 3.919937], [3.108261, 5.096468, 4.190312], [5.890385, 2.257403, 3.882465], [8.788018, -0.580106, 3.916375], [8.774753, 2.22804, 3.883547], [2.800213, 7.038143, 14.249847], [7.869549, -0.239415, 14.250809], [7.34191, 3.685799, 14.550708], [9.640679, 1.964957, 14.25075], [3.413169, 3.162222, 14.247066], [7.610464, 1.733776, 12.354088], [1.421462, 2.810357, 12.347409], [9.298401, 3.955744, 12.352215], [3.109148, 5.100806, 12.262897], [5.390753, 3.421167, 12.354658], [9.594651, 1.969159, 10.349622], [3.396715, 3.105344, 10.338963], [2.820742, 7.094443, 10.338161], [7.929791, -0.261601, 10.336388], [7.344108, 3.685129, 10.359146], [3.110553, 5.099437, 8.416772], [8.22944, -2.211716, 8.295562], [7.621966, 1.700989, 8.370655], [1.445423, 2.798513, 8.299766], [9.33198, 3.965878, 8.371689], [7.900194, -0.155917, 6.359306], [7.34589, 3.687834, 6.093817], [9.757475, 1.898898, 6.382778], [3.495736, 3.131928, 6.362712], [2.714436, 7.066548, 6.358132], [3.06215, -0.553823, 16.665601], [8.757514, 5.049803, 16.664537], [5.929838, -0.549801, 16.370961], [5.934904, 2.320378, 16.66672], [5.979142, 5.095144, 16.667835], [4.537036, 0.835521, 18.566366], [7.329427, -1.935858, 18.567485], [4.49683, 6.494201, 18.568637], [7.346766, 3.685676, 18.647145], [4.547856, -1.950131, 18.564375], [5.920594, 2.274952, -0.008021], [5.934836, 5.108907, -0.007113], [3.105507, -0.573318, -0.012988], [8.770262, 5.097877, -0.007706], [5.932607, -0.548307, -0.007094], [7.345732, 3.684886, 1.953328], [4.543013, -1.937162, 1.992252], [4.52363, 0.838939, 1.994142], [7.34315, -1.938191, 1.991505], [4.498933, 6.50708, 1.992577], [8.801665, 5.115813, 3.880728], [5.932326, -0.54771, 4.187225], [0.313924, -0.518009, 3.918061], [5.915548, 5.140288, 3.880537], [3.076221, -0.522949, 3.919411], [5.618454, 1.391892, 14.252248], [5.047135, 5.413241, 14.25349], [1.694543, 0.862537, 14.545291], [3.994811, -0.853572, 14.247974], [9.065901, 5.984807, 14.250172], [4.794503, 7.388229, 12.348314], [7.076919, 5.64035, 12.353743], [3.643718, 1.138709, 12.346452], [5.933197, -0.547085, 12.261727], [-0.24962, 0.590319, 12.348778], [3.93812, -0.838382, 10.338279], [9.062217, 5.938585, 10.349255], [5.625063, 1.437764, 10.348972], [5.095847, 5.403292, 10.350204], [1.698198, 0.861337, 10.32675], [5.932135, -0.547556, 8.414678], [5.357426, 3.40966, 8.36976], [4.771342, 7.397912, 8.297579], [7.067163, 5.673562, 8.370466], [3.635984, 1.115308, 8.30015], [4.929971, 5.478363, 6.376368], [1.693321, 0.861406, 6.067408], [3.965017, -0.933746, 6.363086], [9.131647, 6.104838, 6.376061], [5.555681, 1.275539, 6.378843]]}}, {"cell": "Σ5(100) twist boundary with one Ca", "site": "interstitial, with the grains slid, 12 neighbours at 3.01–3.06 Å and the next at 3.81", "energy_from_the_grain_eV": -0.196, "k_mesh": [6, 6, 3], "energy_eV": -55857.173873125925, "stress_GPa": [[-1.6168, 0.2097, 0.0052], [0.2097, -1.9396, -0.0018], [0.0052, -0.0018, -2.3668]], "total_site_moment_bohr_magnetons": 0.0, "start_made_by": "relaxation in the learned potential PET-OMat", "start_angstrom": {"symbols": ["Al", "Al", "Al", "Al", "Al", "Al", "Al", "Al", "Al", "Al", "Al", "Al", "Al", "Al", "Al", "Al", "Al", "Al", "Al", "Al", "Al", "Al", "Al", "Al", "Al", "Al", "Al", "Al", "Al", "Al", "Al", "Al", "Al", "Al", "Al", "Al", "Al", "Al", "Al", "Al", "Al", "Al", "Al", "Al", "Al", "Al", "Al", "Al", "Al", "Al", "Al", "Al", "Al", "Al", "Al", "Al", "Al", "Al", "Al", "Al", "Al", "Al", "Al", "Al", "Al", "Al", "Al", "Al", "Al", "Al", "Al", "Al", "Al", "Al", "Al", "Al", "Al", "Al", "Al", "Al", "Al", "Al", "Al", "Al", "Al", "Al", "Al", "Al", "Al", "Al", "Al", "Al", "Al", "Al", "Al", "Al", "Al", "Al", "Al", "Al", "Ca"], "cell": [[8.470856, -2.823619, 0.0], [2.823619, 8.470856, 0.0], [0.0, 0.0, 20.58118]], "positions": [[7.85725, 1.778401, 16.193128], [3.188158, 2.051498, 16.816978], [0.774097, 6.85998, 16.084353], [8.755495, -3.270951, 16.872528], [9.032141, -0.543731, 16.708336], [10.164788, 3.618848, 18.730886], [4.58757, 3.630719, 18.730886], [7.291997, 0.737235, 18.628997], [1.747063, 0.801063, 18.854175], [10.190185, 0.808487, 18.751998], [8.78894, -3.481465, 0.177398], [8.814214, -0.55149, 0.162385], [8.732334, 2.192057, 0.042728], [3.154759, 2.265363, 0.177398], [3.135462, 5.033432, 0.152092], [1.747063, 0.801063, 2.011473], [10.229783, 0.8412, 2.148072], [10.190722, 3.5811, 2.102277], [4.561636, 3.668466, 2.102277], [7.351708, 0.77447, 2.106576], [3.15638, 2.173462, 3.990665], [3.138813, 5.033385, 4.332079], [5.965072, 2.263423, 3.934039], [8.849519, -0.609787, 3.9927], [8.730886, 2.196804, 3.997146], [2.868093, 7.040319, 14.195916], [7.860582, -0.374487, 14.297678], [7.378273, 3.613511, 14.088978], [9.640366, 1.897139, 14.105979], [3.425391, 3.038279, 14.195916], [7.688891, 1.618522, 12.174108], [1.437806, 2.713953, 12.283347], [9.37731, 3.870788, 12.155645], [3.157365, 5.039504, 12.174303], [5.382929, 3.380835, 12.176368], [9.642149, 1.88335, 10.223441], [3.430015, 3.042154, 10.244324], [2.862734, 7.041128, 10.244324], [7.977449, -0.335565, 10.244791], [7.376299, 3.610802, 10.241796], [3.157365, 5.039504, 8.352865], [8.269735, -2.29335, 8.246812], [7.633685, 1.673258, 8.264925], [1.475054, 2.714784, 8.258368], [9.32133, 3.892348, 8.267511], [7.915257, -0.297357, 6.38482], [7.378273, 3.613511, 6.051391], [9.675787, 1.881635, 6.439542], [3.475862, 3.099866, 6.383526], [2.817622, 6.978732, 6.383526], [2.919764, -0.694513, 16.708336], [9.363128, 6.732763, 16.449482], [5.394977, 0.519099, 16.449482], [5.512695, 3.206333, 16.139903], [6.918274, 5.454212, 16.193128], [4.475784, 0.768789, 18.902394], [7.452955, -1.990078, 18.902394], [4.580192, 6.422858, 18.772721], [7.394299, 3.624682, 18.389772], [4.654762, -1.976747, 18.608274], [5.980939, 2.236482, 0.060363], [6.046494, 5.037159, 0.042728], [3.140995, -0.690151, 0.162385], [8.786379, 5.018273, 0.060363], [5.95908, -0.613806, 0.157152], [7.394299, 3.624682, 1.976035], [4.595052, -2.013981, 2.127299], [4.570997, 0.776511, 2.098761], [7.357742, -1.9978, 2.098761], [4.540595, 6.390144, 2.127349], [8.8022, 4.987982, 3.989589], [5.962431, -0.613851, 4.326074], [0.316417, -0.569296, 3.935115], [6.044638, 5.035809, 3.997146], [3.102385, -0.628457, 3.9927], [5.731292, 1.412348, 14.028616], [5.134057, 5.339964, 14.161529], [1.731036, 0.789892, 14.54341], [4.090222, -0.859266, 14.242128], [9.033047, 5.842631, 14.028616], [4.855341, 7.335942, 12.283347], [7.075113, 5.607753, 12.174108], [3.664893, 1.078779, 12.269425], [5.980984, -0.607733, 12.168187], [-0.199129, 0.525608, 12.290148], [3.976063, -0.900162, 10.244791], [9.116268, 5.874175, 10.252294], [5.647337, 1.385485, 10.252294], [5.134981, 5.35178, 10.223441], [1.729063, 0.787184, 10.272603], [5.980984, -0.607733, 8.367604], [5.438908, 3.359275, 8.246788], [4.818093, 7.33511, 8.258368], [7.130319, 5.553017, 8.264925], [3.666884, 1.074118, 8.267535], [5.098635, 5.355468, 6.383992], [1.731036, 0.789892, 6.045977], [4.035547, -0.936396, 6.44037], [9.126683, 5.922619, 6.383937], [5.637657, 1.33236, 6.383937], [3.147979, 5.032928, 16.458004]]}, "relaxed_by_dft_angstrom": {"symbols": ["Al", "Al", "Al", "Al", "Al", "Al", "Al", "Al", "Al", "Al", "Al", "Al", "Al", "Al", "Al", "Al", "Al", "Al", "Al", "Al", "Al", "Al", "Al", "Al", "Al", "Al", "Al", "Al", "Al", "Al", "Al", "Al", "Al", "Al", "Al", "Al", "Al", "Al", "Al", "Al", "Al", "Al", "Al", "Al", "Al", "Al", "Al", "Al", "Al", "Al", "Al", "Al", "Al", "Al", "Al", "Al", "Al", "Al", "Al", "Al", "Al", "Al", "Al", "Al", "Al", "Al", "Al", "Al", "Al", "Al", "Al", "Al", "Al", "Al", "Al", "Al", "Al", "Al", "Al", "Al", "Al", "Al", "Al", "Al", "Al", "Al", "Al", "Al", "Al", "Al", "Al", "Al", "Al", "Al", "Al", "Al", "Al", "Al", "Al", "Al", "Ca"], "cell": [[8.470856, -2.823619, 0.0], [2.823619, 8.470856, 0.0], [0.0, 0.0, 20.58118]], "positions": [[7.840658, 1.778146, 16.185506], [3.176139, 2.030894, 16.784808], [0.773371, 6.85522, 16.12565], [8.766292, -3.262925, 16.788649], [9.00459, -0.553248, 16.728936], [10.189656, 3.628377, 18.721511], [4.576943, 3.609217, 18.721326], [7.303181, 0.757102, 18.626137], [1.734434, 0.797126, 18.825336], [10.199909, 0.785582, 18.761174], [8.789999, -3.46986, 0.162477], [8.797776, -0.567871, 0.150684], [8.751486, 2.206714, 0.044651], [3.153854, 2.241328, 0.161946], [3.146935, 5.033462, 0.123736], [1.737412, 0.797389, 2.03023], [10.227232, 0.836647, 2.117854], [10.205411, 3.59212, 2.100948], [4.562399, 3.648393, 2.09965], [7.359599, 0.788608, 2.102078], [3.151918, 2.164753, 3.987484], [3.146843, 5.032137, 4.287115], [5.974272, 2.260284, 3.987641], [8.839885, -0.614968, 3.98232], [8.737712, 2.213417, 3.995656], [2.863527, 7.029276, 14.191345], [7.860229, -0.355622, 14.28662], [7.383341, 3.621321, 14.099083], [9.630538, 1.923571, 14.155566], [3.437333, 3.039086, 14.190875], [7.684854, 1.625249, 12.19082], [1.435448, 2.739131, 12.291539], [9.378342, 3.873557, 12.178142], [3.146971, 5.034985, 12.207513], [5.386611, 3.37078, 12.177922], [9.645494, 1.896312, 10.239675], [3.420274, 3.041688, 10.255067], [2.873623, 7.026536, 10.254426], [7.963079, -0.334898, 10.253057], [7.382728, 3.620273, 10.247602], [3.14872, 5.034179, 8.342662], [8.261503, -2.300014, 8.265882], [7.654331, 1.668859, 8.268146], [1.464228, 2.735326, 8.259126], [9.337199, 3.890938, 8.27054], [7.909086, -0.301267, 6.382251], [7.38184, 3.619758, 6.09817], [9.680458, 1.89321, 6.386846], [3.461971, 3.095121, 6.385063], [2.831137, 6.97187, 6.383499], [2.934444, -0.680616, 16.722778], [9.364206, 6.723856, 16.459622], [5.404718, 0.513273, 16.45782], [5.528322, 3.208936, 16.128719], [6.932376, 5.464516, 16.181544], [4.484254, 0.778267, 18.87086], [7.453552, -2.008857, 18.873694], [4.567482, 6.45487, 18.761544], [7.385658, 3.627772, 18.393473], [4.636254, -1.980653, 18.624518], [5.984052, 2.231807, 0.061925], [6.015688, 5.032911, 0.043773], [3.14557, -0.663141, 0.151231], [8.782667, 5.008209, 0.063103], [5.969791, -0.614479, 0.136744], [7.383722, 3.62013, 1.999628], [4.585734, -2.018873, 2.102725], [4.582897, 0.784033, 2.099075], [7.360979, -2.014129, 2.098474], [4.542033, 6.403999, 2.117207], [8.795421, 4.980061, 3.988609], [5.970616, -0.615299, 4.277587], [0.323704, -0.57183, 3.986615], [6.030008, 5.025503, 3.99426], [3.104211, -0.616897, 3.983534], [5.732615, 1.409832, 14.044467], [5.137448, 5.321296, 14.155213], [1.736094, 0.802354, 14.514266], [4.077995, -0.868289, 14.282787], [9.03284, 5.834935, 14.043635], [4.859937, 7.327464, 12.289219], [7.081733, 5.617355, 12.190488], [3.676071, 1.072075, 12.273186], [5.971688, -0.612677, 12.192146], [-0.203972, 0.524466, 12.274237], [3.981844, -0.894603, 10.251821], [9.100131, 5.872486, 10.257278], [5.664648, 1.372311, 10.257148], [5.121408, 5.346024, 10.239909], [1.73668, 0.796817, 10.274335], [5.972472, -0.612951, 8.349204], [5.430078, 3.352499, 8.268452], [4.831071, 7.331364, 8.258382], [7.11156, 5.573796, 8.26859], [3.682084, 1.072744, 8.266826], [5.086112, 5.3515, 6.385516], [1.73473, 0.796136, 6.089951], [4.034611, -0.925201, 6.383349], [9.108158, 5.920308, 6.386368], [5.656122, 1.323098, 6.384485], [3.149136, 5.032558, 16.460589]]}}, {"cell": "Σ5(100) twist boundary with one Ca", "site": "in place of one Al, 0.0 Å from site 5, 12 neighbours at 2.92–2.93 Å and the next at 3.93", "energy_from_the_grain_eV": -0.081, "k_mesh": [6, 6, 3], "energy_eV": -55316.86658259275, "stress_GPa": [[-0.9701, -0.0, -0.0], [-0.0, -0.9701, -0.0], [-0.0, -0.0, -1.0644]], "total_site_moment_bohr_magnetons": 0.0, "start_made_by": "relaxation in the learned potential PET-OMat", "start_angstrom": {"symbols": ["Al", "Al", "Al", "Al", "Al", "Al", "Al", "Al", "Al", "Al", "Ca", "Al", "Al", "Al", "Al", "Al", "Al", "Al", "Al", "Al", "Al", "Al", "Al", "Al", "Al", "Al", "Al", "Al", "Al", "Al", "Al", "Al", "Al", "Al", "Al", "Al", "Al", "Al", "Al", "Al", "Al", "Al", "Al", "Al", "Al", "Al", "Al", "Al", "Al", "Al", "Al", "Al", "Al", "Al", "Al", "Al", "Al", "Al", "Al", "Al", "Al", "Al", "Al", "Al", "Al", "Al", "Al", "Al", "Al", "Al", "Al", "Al", "Al", "Al", "Al", "Al", "Al", "Al", "Al", "Al", "Al", "Al", "Al", "Al", "Al", "Al", "Al", "Al", "Al", "Al", "Al", "Al", "Al", "Al", "Al", "Al", "Al", "Al", "Al", "Al"], "cell": [[8.470856, -2.823619, 0.0], [2.823619, 8.470856, 0.0], [0.0, 0.0, 20.58118]], "positions": [[8.503848, 2.830038, 16.623543], [2.796868, 2.848876, 16.623543], [2.836708, 5.584744, 16.589239], [8.473976, -2.807781, 16.268323], [8.464008, 0.094168, 16.589239], [9.887616, 4.232468, 18.453716], [4.252679, 4.208455, 18.554141], [7.048037, 1.470459, 18.554141], [1.413099, 1.446444, 18.453716], [9.885786, 1.427647, 18.60665], [8.473976, -2.807781, 0.015319], [8.46035, 0.159648, 0.015319], [8.515928, 2.916999, 0.015319], [2.784787, 2.761913, 0.015319], [2.840367, 5.519266, 0.015319], [1.413099, 1.446444, 2.158099], [9.885786, 1.427647, 2.005165], [9.887616, 4.232468, 2.158099], [4.252679, 4.208455, 2.057675], [7.048037, 1.470459, 2.057675], [2.796868, 2.848876, 3.988272], [2.836708, 5.584744, 4.022577], [5.650358, 2.839457, 4.272059], [8.464008, 0.094168, 4.022577], [8.503848, 2.830038, 3.988272], [3.127921, 6.548189, 14.183488], [8.172795, -0.869275, 14.183488], [7.586844, 3.165641, 14.210778], [9.885786, 1.427647, 14.49288], [3.713872, 2.513272, 14.210778], [7.937848, 1.165005, 12.307249], [1.690451, 2.300527, 12.300971], [9.610264, 3.378387, 12.300971], [3.362868, 4.513909, 12.307249], [5.650358, 2.839457, 12.228474], [9.885786, 1.427647, 10.305909], [3.666092, 2.538102, 10.305909], [3.124864, 6.490247, 10.305909], [8.175852, -0.811334, 10.305909], [7.634624, 3.140812, 10.305909], [3.362868, 4.513909, 8.304566], [8.473976, -2.807781, 8.406812], [7.937848, 1.165005, 8.304566], [1.690451, 2.300527, 8.310845], [9.610264, 3.378387, 8.310845], [8.172795, -0.869275, 6.428328], [7.586844, 3.165641, 6.401037], [9.885786, 1.427647, 6.118935], [3.713872, 2.513272, 6.401037], [3.127921, 6.548189, 6.428328], [2.905069, 0.025807, 16.589239], [8.395646, 5.653107, 16.589239], [5.640937, -0.014033, 16.623543], [5.650358, 2.839457, 16.339756], [5.659778, 5.692946, 16.623543], [4.28136, 1.441778, 18.554141], [7.04337, -1.397802, 18.453716], [4.257345, 7.076715, 18.453716], [7.019355, 4.237136, 18.554141], [4.238548, -1.395971, 18.60665], [5.650358, 2.839457, 0.015319], [5.572815, 5.705028, 0.015319], [2.970548, 0.029465, 0.015319], [8.330167, 5.649449, 0.015319], [5.7279, -0.026115, 0.015319], [7.019355, 4.237136, 2.057675], [4.238548, -1.395971, 2.005165], [4.28136, 1.441778, 2.057675], [7.04337, -1.397802, 2.158099], [4.257345, 7.076715, 2.158099], [8.395646, 5.653107, 4.022577], [5.640937, -0.014033, 3.988272], [0.00312, 0.015838, 4.343493], [5.659778, 5.692946, 3.988272], [2.905069, 0.025807, 4.022577], [5.976542, 0.902971, 14.210778], [5.324173, 4.775943, 14.210778], [1.941626, 0.317021, 14.183488], [4.238548, -1.395971, 14.49288], [9.359089, 5.361893, 14.183488], [5.111427, 6.799363, 12.300971], [7.32481, 5.126947, 12.307249], [3.975906, 0.551968, 12.307249], [6.189287, -1.12045, 12.300971], [0.00312, 0.015838, 12.205003], [4.238548, -1.395971, 10.305909], [9.301147, 5.36495, 10.305909], [5.951713, 0.85519, 10.305909], [5.349002, 4.823724, 10.305909], [1.999568, 0.313964, 10.305909], [6.189287, -1.12045, 8.310845], [5.650358, 2.839457, 8.383342], [5.111427, 6.799363, 8.310845], [7.32481, 5.126947, 8.304566], [3.975906, 0.551968, 8.304566], [5.324173, 4.775943, 6.401037], [1.941626, 0.317021, 6.428328], [4.238548, -1.395971, 6.118935], [9.359089, 5.361893, 6.428328], [5.976542, 0.902971, 6.401037]]}, "relaxed_by_dft_angstrom": {"symbols": ["Al", "Al", "Al", "Al", "Al", "Al", "Al", "Al", "Al", "Al", "Ca", "Al", "Al", "Al", "Al", "Al", "Al", "Al", "Al", "Al", "Al", "Al", "Al", "Al", "Al", "Al", "Al", "Al", "Al", "Al", "Al", "Al", "Al", "Al", "Al", "Al", "Al", "Al", "Al", "Al", "Al", "Al", "Al", "Al", "Al", "Al", "Al", "Al", "Al", "Al", "Al", "Al", "Al", "Al", "Al", "Al", "Al", "Al", "Al", "Al", "Al", "Al", "Al", "Al", "Al", "Al", "Al", "Al", "Al", "Al", "Al", "Al", "Al", "Al", "Al", "Al", "Al", "Al", "Al", "Al", "Al", "Al", "Al", "Al", "Al", "Al", "Al", "Al", "Al", "Al", "Al", "Al", "Al", "Al", "Al", "Al", "Al", "Al", "Al", "Al"], "cell": [[8.470856, -2.823619, 0.0], [2.823619, 8.470856, 0.0], [0.0, 0.0, 20.58118]], "positions": [[8.50142, 2.835901, 16.635606], [2.799296, 2.843012, 16.635606], [2.829569, 5.594045, 16.614085], [8.473976, -2.807781, 16.298155], [8.471147, 0.084869, 16.614085], [9.872803, 4.239639, 18.482399], [4.252734, 4.207836, 18.568933], [7.047981, 1.471077, 18.568933], [1.427912, 1.439275, 18.482399], [9.885786, 1.427647, 18.623499], [8.473976, -2.807781, 0.015318], [8.461263, 0.127107, 0.015318], [8.50149, 2.90415, 0.015318], [2.799225, 2.774763, 0.015318], [2.839452, 5.551807, 0.015318], [1.427912, 1.439275, 2.129416], [9.885786, 1.427647, 1.988317], [9.872803, 4.239639, 2.129416], [4.252734, 4.207836, 2.042883], [7.047981, 1.471077, 2.042883], [2.799296, 2.843012, 3.97621], [2.829569, 5.594045, 3.997731], [5.650358, 2.839457, 4.274168], [8.471147, 0.084869, 3.997731], [8.50142, 2.835901, 3.97621], [3.132595, 6.548347, 14.200239], [8.16812, -0.869433, 14.200239], [7.591541, 3.154965, 14.209943], [9.885786, 1.427647, 14.512052], [3.709174, 2.523949, 14.209943], [7.937226, 1.157936, 12.311305], [1.683876, 2.302234, 12.308473], [9.616839, 3.37668, 12.308473], [3.363489, 4.520977, 12.311305], [5.650358, 2.839457, 12.22843], [9.885786, 1.427647, 10.305908], [3.662205, 2.53973, 10.305908], [3.127755, 6.49667, 10.305908], [8.172961, -0.817756, 10.305908], [7.638511, 3.139184, 10.305908], [3.363489, 4.520977, 8.300511], [8.473976, -2.807781, 8.395391], [7.937226, 1.157936, 8.300511], [1.683876, 2.302234, 8.303343], [9.616839, 3.37668, 8.303343], [8.16812, -0.869433, 6.411577], [7.591541, 3.154965, 6.401873], [9.885786, 1.427647, 6.099764], [3.709174, 2.523949, 6.401873], [3.132595, 6.548347, 6.411577], [2.89577, 0.018668, 16.614085], [8.404946, 5.660246, 16.614085], [5.646802, -0.011605, 16.635606], [5.650358, 2.839457, 16.337648], [5.653913, 5.690519, 16.635606], [4.281978, 1.441833, 18.568933], [7.05054, -1.382989, 18.482399], [4.250176, 7.061902, 18.482399], [7.018737, 4.23708, 18.568933], [4.238548, -1.395971, 18.623499], [5.650358, 2.839457, 0.015318], [5.585664, 5.690589, 0.015318], [2.938008, 0.028551, 0.015318], [8.362708, 5.650362, 0.015318], [5.715051, -0.011676, 0.015318], [7.018737, 4.23708, 2.042883], [4.238548, -1.395971, 1.988317], [4.281978, 1.441833, 2.042883], [7.05054, -1.382989, 2.129416], [4.250176, 7.061902, 2.129416], [8.404946, 5.660246, 3.997731], [5.646802, -0.011605, 3.97621], [0.00312, 0.015838, 4.313661], [5.653913, 5.690519, 3.97621], [2.89577, 0.018668, 3.997731], [5.965866, 0.898273, 14.209943], [5.33485, 4.78064, 14.209943], [1.941468, 0.321694, 14.200239], [4.238548, -1.395971, 14.512052], [9.359248, 5.357219, 14.200239], [5.113134, 6.805938, 12.308473], [7.331878, 5.126325, 12.311305], [3.968837, 0.552588, 12.311305], [6.187581, -1.127024, 12.308473], [0.00312, 0.015838, 12.216425], [4.238548, -1.395971, 10.305908], [9.307571, 5.36206, 10.305908], [5.950084, 0.851304, 10.305908], [5.350631, 4.82761, 10.305908], [1.993145, 0.316854, 10.305908], [6.187581, -1.127024, 8.303343], [5.650358, 2.839457, 8.383386], [5.113134, 6.805938, 8.303343], [7.331878, 5.126325, 8.300511], [3.968837, 0.552588, 8.300511], [5.33485, 4.78064, 6.401873], [1.941468, 0.321694, 6.411577], [4.238548, -1.395971, 6.099764], [9.359248, 5.357219, 6.411577], [5.965866, 0.898273, 6.401873]]}}], "run_times": ["r²SCAN equation of state in the DFT code (1 atoms): 5 s on 16 vCPUs (AMD EPYC).", "vibrations with the learned potential PET-OMat (108 atoms): 67 s on 16 vCPUs (Intel Xeon).", "search for sites, and vibrations, with the learned potential PET-OMat, 4 runs (88 to 108 atoms): 156 to 406 s each on 16 vCPUs (AMD EPYC).", "r²SCAN relaxation, 14 runs (88 to 108 atoms): 35 to 983 s each on 16 vCPUs (AMD EPYC, Intel Xeon).", "search for the boundary's structure with the learned potential PET-OMat, 3 runs (88 to 100 atoms): 37 to 52 s each on 16 vCPUs (Intel Xeon)."]}